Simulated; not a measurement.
{"series": "XPS shifts: added H atoms in amorphous In–Ga oxide (In:Ga = 1:2)", "what_changes": "the site", "about": "These values are gathered from the members' own records, and the series may have further members that aren't given here. A pair of members is compared in the methods that have both. The methods disagree on it if two put it in opposite orders, each by more than any stated margin, and it's otherwise too close to tell if one is within that margin. Signs are counted likewise. A percentage is null where the mean size is within the margin. Agreement between methods doesn't show that they're right.", "quantities": [{"quantity": "the change from the perfect film in the mean initial-state shift of the O within 4 Å of the defect at charge −1, in eV", "methods_and_checks": ["Plane-wave PAW DFT in VASP 6.6.1, with the potentials In_d, Ga_d_GW, Zn, O and H, at 450 eV, in a periodic amorphous cell of about 72 metal atoms, made self-consistent at the one k-point (¼, ¼, ¼). Each run begins with a rough one in PBEsol, which in a charged cell gives a BRMIX warning, as it starts from neutral atoms. Every run is a single point at a structure that r²SCAN relaxed in our DFT code, in a cell that a learned potential had quenched. A defect's structure is a minimum from a search about one site. It needn't be the lowest there, nor its charge the stable one. The cell has one defect for about 100 O, and a uniform background cancels any charge. Its O are matched to the perfect film's by the least movement, which also names any vacant site, and a distance from the defect is from the nearest of that site and its H. r²SCAN and LAK are meta-GGAs, and HSE06 is a screened hybrid. A shift is a core electron's binding energy, as XPS sees it, less its element's mean in the perfect cell. An initial-state shift has no hole, and is that of the depth of r²SCAN's 1s level, for the metals too. A shift with the hole comes from the cost in total energy of taking an electron from one atom's O 1s, In 3d, Ga 2p or Zn 2p shell and out of the cell, while the valence electrons relax, without spin, and the atoms and the other core electrons are held. That cost less the 1s level's depth is set against its mean over eight O, or two atoms of that metal, drawn at random from the perfect cell, and the difference is added to the initial-state shift. A defect's cell is aligned with the perfect one on the levels of the half of the atoms that lie furthest from the defect. The atoms described are any hydroxyl's O, the nearest metal to any H on metal and, where electrons are trapped, the nearby metal or pair of metals whose spheres gain most s electrons in r²SCAN. Beside an H, those must also match the metals that hold the electrons in our DFT code. If that leaves no O or no metal, the most changed one is added, which is that within 4 Å whose 1s level the defect moves most, up or down. In, Ga and Zn count as bonded to O within 2.65, 2.35 and 2.5 Å, and to H within 2.45, 2.2 and 2.25, and H to O within 1.3. An initial-state shift can have the wrong sign beside a defect: in our first 450 or so defects, r²SCAN's hole added 0.4 to 1.0 eV at a hydroxyl, and took 0.3 to 1.0 eV from a metal with trapped electrons, 0.2 ± 0.1 from a hydride's metal and 0.1 ± 0.2 from an O beside a vacancy. Beside a charged defect that was alone, with no free carriers, the shifts would be roughly 0.2 eV higher for each positive charge and lower for each negative one, which can be 100% of them, and that isn't added. The few drawn atoms leave the zero of the shifts with a hole unsure by about 0.04 eV, or 8% of a shift of 0.5 eV. In five defects' cells, a cutoff of 600 eV or four k-points moved r²SCAN's shifts by at most 0.01 eV, or 2% of their mean size. Between gases, such shifts were within about 5% of those of PySCF with all electrons, though each metal had only two or three gases. No larger cell was tried, and no second code has repeated a film. Against hydroxyls' measured O 1s shifts in eight crystalline hydroxides and oxyhydroxides, r²SCAN's were 14% (0.16 eV) off on average, mostly too small, which passes our bar of 25%. LAK's and HSE06's were 12% off. In amorphous InGaZnO₄, ZnGa₂O₄ and ZnAl₂O₄, seven separations of O 1s from a metal's line, less the same in that metal's own oxide, were 92% (0.23 eV) off in r²SCAN, which misses that bar, though the sources themselves scatter by 0.1 to 0.3 eV. The shifts of metal–metal bonds in GaSe and InSe had the right sign and were 33% too small, but are too few for a test. No shift at a vacancy or a hydride was checked."], "members": [{"member": "cell 1, site 135", "note": "Its form is of a sort that usually isn't the lowest at this charge.", "r²SCAN": -0.03}, {"member": "cell 1, site 140", "note": "Its form is of a sort that usually isn't the lowest at this charge.", "r²SCAN": 0.03}, {"member": "cell 1, site 152", "note": "Its form is of a sort that usually isn't the lowest at this charge.", "r²SCAN": -0.25}, {"member": "cell 1, site 165", "note": "Its form leaves a lasting rearrangement of the film. Its form is of a sort that usually isn't the lowest at this charge.", "r²SCAN": -0.19}, {"member": "cell 2, site 131", "note": "Its form is of a sort that usually isn't the lowest at this charge."}, {"member": "cell 2, site 159", "note": "Its form leaves a lasting rearrangement of the film. Its form is of a sort that usually isn't the lowest at this charge."}, {"member": "cell 2, site 164", "note": "Its form is of a sort that usually isn't the lowest at this charge.", "r²SCAN": -0.18}, {"member": "cell 2, site 166", "note": "Its form is of a sort that usually isn't the lowest at this charge."}, {"member": "cell 3, site 121", "note": "Its form is of a sort that usually isn't the lowest at this charge.", "r²SCAN": -0.15}, {"member": "cell 3, site 88", "note": "Its form lies over another that a wider search found at its site. Its form is of a sort that usually isn't the lowest at this charge.", "r²SCAN": -0.2}, {"member": "cell 3, site 88, from a later search", "note": "Its form is of a sort that usually isn't the lowest at this charge."}, {"member": "cell 3, site 99", "note": "Its form is of a sort that usually isn't the lowest at this charge."}, {"member": "cell 4, site 100", "note": "Its form is of a sort that usually isn't the lowest at this charge.", "r²SCAN": 0.0}, {"member": "cell 4, site 116", "note": "Its form leaves a lasting rearrangement of the film. Its form is of a sort that usually isn't the lowest at this charge.", "r²SCAN": -0.18}, {"member": "cell 4, site 120", "note": "Its form is of a sort that usually isn't the lowest at this charge."}, {"member": "cell 4, site 93", "note": "Its form leaves a lasting rearrangement of the film. Its form is of a sort that usually isn't the lowest at this charge.", "r²SCAN": 0.09}, {"member": "cell 5, site 73", "note": "Its form is of a sort that usually isn't the lowest at this charge.", "r²SCAN": -0.04}, {"member": "cell 5, site 80", "note": "Its form leaves a lasting rearrangement of the film. Its form is of a sort that usually isn't the lowest at this charge.", "r²SCAN": -0.03}, {"member": "cell 5, site 87", "note": "Its form is of a sort that usually isn't the lowest at this charge.", "r²SCAN": -0.18}, {"member": "cell 5, site 92", "note": "Its form leaves a lasting rearrangement of the film. Its form is of a sort that usually isn't the lowest at this charge.", "r²SCAN": -0.01}, {"member": "cell 6, site 135", "note": "Its form is of a sort that usually isn't the lowest at this charge.", "r²SCAN": -0.2}, {"member": "cell 6, site 160", "note": "Its form is of a sort that usually isn't the lowest at this charge."}, {"member": "cell 6, site 169", "note": "Its form is of a sort that usually isn't the lowest at this charge.", "r²SCAN": 0.02}, {"member": "cell 6, site 92", "note": "Its form is of a sort that usually isn't the lowest at this charge.", "r²SCAN": -0.02}, {"member": "cell 7, site 105", "note": "Its form leaves a lasting rearrangement of the film. Its form is of a sort that usually isn't the lowest at this charge.", "r²SCAN": 0.05}, {"member": "cell 7, site 124", "note": "Its form is of a sort that usually isn't the lowest at this charge.", "r²SCAN": -0.07}, {"member": "cell 7, site 131", "note": "Its form is of a sort that usually isn't the lowest at this charge.", "r²SCAN": -0.25}, {"member": "cell 7, site 89", "note": "Its form is of a sort that usually isn't the lowest at this charge.", "r²SCAN": -0.07}, {"member": "cell 8, site 115", "note": "Its form leaves a lasting rearrangement of the film. Its form is of a sort that usually isn't the lowest at this charge.", "r²SCAN": -0.16}, {"member": "cell 8, site 147", "note": "Its form leaves a lasting rearrangement of the film. Its form is of a sort that usually isn't the lowest at this charge."}, {"member": "cell 8, site 72", "note": "Its form is of a sort that usually isn't the lowest at this charge.", "r²SCAN": -0.19}, {"member": "cell 8, site 95", "note": "Its form is of a sort that usually isn't the lowest at this charge."}]}, {"quantity": "the change from the perfect film in the number of the cell's O with an initial-state shift of over +0.8 eV at charge −1", "methods_and_checks": ["Plane-wave PAW DFT in VASP 6.6.1, with the potentials In_d, Ga_d_GW, Zn, O and H, at 450 eV, in a periodic amorphous cell of about 72 metal atoms, made self-consistent at the one k-point (¼, ¼, ¼). Each run begins with a rough one in PBEsol, which in a charged cell gives a BRMIX warning, as it starts from neutral atoms. Every run is a single point at a structure that r²SCAN relaxed in our DFT code, in a cell that a learned potential had quenched. A defect's structure is a minimum from a search about one site. It needn't be the lowest there, nor its charge the stable one. The cell has one defect for about 100 O, and a uniform background cancels any charge. Its O are matched to the perfect film's by the least movement, which also names any vacant site, and a distance from the defect is from the nearest of that site and its H. r²SCAN and LAK are meta-GGAs, and HSE06 is a screened hybrid. A shift is a core electron's binding energy, as XPS sees it, less its element's mean in the perfect cell. An initial-state shift has no hole, and is that of the depth of r²SCAN's 1s level, for the metals too. A shift with the hole comes from the cost in total energy of taking an electron from one atom's O 1s, In 3d, Ga 2p or Zn 2p shell and out of the cell, while the valence electrons relax, without spin, and the atoms and the other core electrons are held. That cost less the 1s level's depth is set against its mean over eight O, or two atoms of that metal, drawn at random from the perfect cell, and the difference is added to the initial-state shift. A defect's cell is aligned with the perfect one on the levels of the half of the atoms that lie furthest from the defect. The atoms described are any hydroxyl's O, the nearest metal to any H on metal and, where electrons are trapped, the nearby metal or pair of metals whose spheres gain most s electrons in r²SCAN. Beside an H, those must also match the metals that hold the electrons in our DFT code. If that leaves no O or no metal, the most changed one is added, which is that within 4 Å whose 1s level the defect moves most, up or down. In, Ga and Zn count as bonded to O within 2.65, 2.35 and 2.5 Å, and to H within 2.45, 2.2 and 2.25, and H to O within 1.3. An initial-state shift can have the wrong sign beside a defect: in our first 450 or so defects, r²SCAN's hole added 0.4 to 1.0 eV at a hydroxyl, and took 0.3 to 1.0 eV from a metal with trapped electrons, 0.2 ± 0.1 from a hydride's metal and 0.1 ± 0.2 from an O beside a vacancy. Beside a charged defect that was alone, with no free carriers, the shifts would be roughly 0.2 eV higher for each positive charge and lower for each negative one, which can be 100% of them, and that isn't added. The few drawn atoms leave the zero of the shifts with a hole unsure by about 0.04 eV, or 8% of a shift of 0.5 eV. In five defects' cells, a cutoff of 600 eV or four k-points moved r²SCAN's shifts by at most 0.01 eV, or 2% of their mean size. Between gases, such shifts were within about 5% of those of PySCF with all electrons, though each metal had only two or three gases. No larger cell was tried, and no second code has repeated a film. Against hydroxyls' measured O 1s shifts in eight crystalline hydroxides and oxyhydroxides, r²SCAN's were 14% (0.16 eV) off on average, mostly too small, which passes our bar of 25%. LAK's and HSE06's were 12% off. In amorphous InGaZnO₄, ZnGa₂O₄ and ZnAl₂O₄, seven separations of O 1s from a metal's line, less the same in that metal's own oxide, were 92% (0.23 eV) off in r²SCAN, which misses that bar, though the sources themselves scatter by 0.1 to 0.3 eV. The shifts of metal–metal bonds in GaSe and InSe had the right sign and were 33% too small, but are too few for a test. No shift at a vacancy or a hydride was checked."], "members": [{"member": "cell 1, site 135", "note": "Its form is of a sort that usually isn't the lowest at this charge.", "r²SCAN": 0.0}, {"member": "cell 1, site 140", "note": "Its form is of a sort that usually isn't the lowest at this charge.", "r²SCAN": 0.0}, {"member": "cell 1, site 152", "note": "Its form is of a sort that usually isn't the lowest at this charge.", "r²SCAN": -2.0}, {"member": "cell 1, site 165", "note": "Its form leaves a lasting rearrangement of the film. Its form is of a sort that usually isn't the lowest at this charge.", "r²SCAN": 1.0}, {"member": "cell 2, site 131", "note": "Its form is of a sort that usually isn't the lowest at this charge.", "r²SCAN": 1.0}, {"member": "cell 2, site 159", "note": "Its form leaves a lasting rearrangement of the film. Its form is of a sort that usually isn't the lowest at this charge.", "r²SCAN": -1.0}, {"member": "cell 2, site 164", "note": "Its form is of a sort that usually isn't the lowest at this charge.", "r²SCAN": -1.0}, {"member": "cell 2, site 166", "note": "Its form is of a sort that usually isn't the lowest at this charge.", "r²SCAN": 0.0}, {"member": "cell 3, site 121", "note": "Its form is of a sort that usually isn't the lowest at this charge.", "r²SCAN": 0.0}, {"member": "cell 3, site 88", "note": "Its form lies over another that a wider search found at its site. Its form is of a sort that usually isn't the lowest at this charge.", "r²SCAN": -1.0}, {"member": "cell 3, site 88, from a later search", "note": "Its form is of a sort that usually isn't the lowest at this charge.", "r²SCAN": -1.0}, {"member": "cell 3, site 99", "note": "Its form is of a sort that usually isn't the lowest at this charge.", "r²SCAN": 0.0}, {"member": "cell 4, site 100", "note": "Its form is of a sort that usually isn't the lowest at this charge.", "r²SCAN": 0.0}, {"member": "cell 4, site 116", "note": "Its form leaves a lasting rearrangement of the film. Its form is of a sort that usually isn't the lowest at this charge.", "r²SCAN": 0.0}, {"member": "cell 4, site 120", "note": "Its form is of a sort that usually isn't the lowest at this charge.", "r²SCAN": 0.0}, {"member": "cell 4, site 93", "note": "Its form leaves a lasting rearrangement of the film. Its form is of a sort that usually isn't the lowest at this charge.", "r²SCAN": 3.0}, {"member": "cell 5, site 73", "note": "Its form is of a sort that usually isn't the lowest at this charge.", "r²SCAN": -1.0}, {"member": "cell 5, site 80", "note": "Its form leaves a lasting rearrangement of the film. Its form is of a sort that usually isn't the lowest at this charge.", "r²SCAN": 0.0}, {"member": "cell 5, site 87", "note": "Its form is of a sort that usually isn't the lowest at this charge.", "r²SCAN": -2.0}, {"member": "cell 5, site 92", "note": "Its form leaves a lasting rearrangement of the film. Its form is of a sort that usually isn't the lowest at this charge.", "r²SCAN": 1.0}, {"member": "cell 6, site 135", "note": "Its form is of a sort that usually isn't the lowest at this charge.", "r²SCAN": -1.0}, {"member": "cell 6, site 160", "note": "Its form is of a sort that usually isn't the lowest at this charge.", "r²SCAN": -2.0}, {"member": "cell 6, site 169", "note": "Its form is of a sort that usually isn't the lowest at this charge.", "r²SCAN": 0.0}, {"member": "cell 6, site 92", "note": "Its form is of a sort that usually isn't the lowest at this charge.", "r²SCAN": -1.0}, {"member": "cell 7, site 105", "note": "Its form leaves a lasting rearrangement of the film. Its form is of a sort that usually isn't the lowest at this charge.", "r²SCAN": 2.0}, {"member": "cell 7, site 124", "note": "Its form is of a sort that usually isn't the lowest at this charge.", "r²SCAN": 0.0}, {"member": "cell 7, site 131", "note": "Its form is of a sort that usually isn't the lowest at this charge.", "r²SCAN": 0.0}, {"member": "cell 7, site 89", "note": "Its form is of a sort that usually isn't the lowest at this charge.", "r²SCAN": -1.0}, {"member": "cell 8, site 115", "note": "Its form leaves a lasting rearrangement of the film. Its form is of a sort that usually isn't the lowest at this charge.", "r²SCAN": -1.0}, {"member": "cell 8, site 147", "note": "Its form leaves a lasting rearrangement of the film. Its form is of a sort that usually isn't the lowest at this charge.", "r²SCAN": 0.0}, {"member": "cell 8, site 72", "note": "Its form is of a sort that usually isn't the lowest at this charge.", "r²SCAN": 0.0}, {"member": "cell 8, site 95", "note": "Its form is of a sort that usually isn't the lowest at this charge.", "r²SCAN": -3.0}]}, {"quantity": "the change from the perfect film in the mean initial-state shift of the O other than a hydroxyl's within 4 Å of the defect at charge −1 (with two electrons trapped on metals), in eV", "methods_and_checks": ["Plane-wave PAW DFT in VASP 6.6.1, with the potentials In_d, Ga_d_GW, Zn, O and H, at 450 eV, in a periodic amorphous cell of about 72 metal atoms, made self-consistent at the one k-point (¼, ¼, ¼). Each run begins with a rough one in PBEsol, which in a charged cell gives a BRMIX warning, as it starts from neutral atoms. Every run is a single point at a structure that r²SCAN relaxed in our DFT code, in a cell that a learned potential had quenched. A defect's structure is a minimum from a search about one site. It needn't be the lowest there, nor its charge the stable one. The cell has one defect for about 100 O, and a uniform background cancels any charge. Its O are matched to the perfect film's by the least movement, which also names any vacant site, and a distance from the defect is from the nearest of that site and its H. r²SCAN and LAK are meta-GGAs, and HSE06 is a screened hybrid. A shift is a core electron's binding energy, as XPS sees it, less its element's mean in the perfect cell. An initial-state shift has no hole, and is that of the depth of r²SCAN's 1s level, for the metals too. A shift with the hole comes from the cost in total energy of taking an electron from one atom's O 1s, In 3d, Ga 2p or Zn 2p shell and out of the cell, while the valence electrons relax, without spin, and the atoms and the other core electrons are held. That cost less the 1s level's depth is set against its mean over eight O, or two atoms of that metal, drawn at random from the perfect cell, and the difference is added to the initial-state shift. A defect's cell is aligned with the perfect one on the levels of the half of the atoms that lie furthest from the defect. The atoms described are any hydroxyl's O, the nearest metal to any H on metal and, where electrons are trapped, the nearby metal or pair of metals whose spheres gain most s electrons in r²SCAN. Beside an H, those must also match the metals that hold the electrons in our DFT code. If that leaves no O or no metal, the most changed one is added, which is that within 4 Å whose 1s level the defect moves most, up or down. In, Ga and Zn count as bonded to O within 2.65, 2.35 and 2.5 Å, and to H within 2.45, 2.2 and 2.25, and H to O within 1.3. An initial-state shift can have the wrong sign beside a defect: in our first 450 or so defects, r²SCAN's hole added 0.4 to 1.0 eV at a hydroxyl, and took 0.3 to 1.0 eV from a metal with trapped electrons, 0.2 ± 0.1 from a hydride's metal and 0.1 ± 0.2 from an O beside a vacancy. Beside a charged defect that was alone, with no free carriers, the shifts would be roughly 0.2 eV higher for each positive charge and lower for each negative one, which can be 100% of them, and that isn't added. The few drawn atoms leave the zero of the shifts with a hole unsure by about 0.04 eV, or 8% of a shift of 0.5 eV. In five defects' cells, a cutoff of 600 eV or four k-points moved r²SCAN's shifts by at most 0.01 eV, or 2% of their mean size. Between gases, such shifts were within about 5% of those of PySCF with all electrons, though each metal had only two or three gases. No larger cell was tried, and no second code has repeated a film. Against hydroxyls' measured O 1s shifts in eight crystalline hydroxides and oxyhydroxides, r²SCAN's were 14% (0.16 eV) off on average, mostly too small, which passes our bar of 25%. LAK's and HSE06's were 12% off. In amorphous InGaZnO₄, ZnGa₂O₄ and ZnAl₂O₄, seven separations of O 1s from a metal's line, less the same in that metal's own oxide, were 92% (0.23 eV) off in r²SCAN, which misses that bar, though the sources themselves scatter by 0.1 to 0.3 eV. The shifts of metal–metal bonds in GaSe and InSe had the right sign and were 33% too small, but are too few for a test. No shift at a vacancy or a hydride was checked."], "members": [{"member": "cell 1, site 135", "note": "Its form leaves a lasting rearrangement of the film. Its form is of a sort that in HSE06 is almost never as stable as charge +1, except in Ga-rich films with no In.", "r²SCAN": 0.05}, {"member": "cell 1, site 140", "note": "Its form lies over another that a wider search found at its site. Its form is of a sort that in HSE06 is almost never as stable as charge +1, except in Ga-rich films with no In.", "r²SCAN": -0.03}, {"member": "cell 1, site 152", "note": "Its form leaves a lasting rearrangement of the film. Its form is of a sort that in HSE06 is almost never as stable as charge +1, except in Ga-rich films with no In."}, {"member": "cell 1, site 165", "note": "Its form leaves a lasting rearrangement of the film. Its form is of a sort that in HSE06 is almost never as stable as charge +1, except in Ga-rich films with no In.", "r²SCAN": -0.04}, {"member": "cell 2, site 131", "note": "Its form leaves a lasting rearrangement of the film. Its form is of a sort that in HSE06 is almost never as stable as charge +1, except in Ga-rich films with no In.", "r²SCAN": -0.04}, {"member": "cell 2, site 159", "note": "Its form is shallow in r²SCAN, and may ionise in a larger cell. Its form leaves a lasting rearrangement of the film. Its form is of a sort that in HSE06 is almost never as stable as charge +1, except in Ga-rich films with no In.", "r²SCAN": -0.1}, {"member": "cell 2, site 164", "note": "Its form is of a sort that in HSE06 is almost never as stable as charge +1, except in Ga-rich films with no In.", "r²SCAN": -0.18}, {"member": "cell 2, site 166", "note": "Its form is shallow in r²SCAN, and may ionise in a larger cell. Its form is of a sort that in HSE06 is almost never as stable as charge +1, except in Ga-rich films with no In.", "r²SCAN": -0.06}, {"member": "cell 3, site 121", "note": "Its form is of a sort that in HSE06 is almost never as stable as charge +1, except in Ga-rich films with no In.", "r²SCAN": 0.05}, {"member": "cell 3, site 164", "note": "Its form leaves a lasting rearrangement of the film. Its form is of a sort that in HSE06 is almost never as stable as charge +1, except in Ga-rich films with no In.", "r²SCAN": 0.1}, {"member": "cell 3, site 88", "note": "Its form leaves a lasting rearrangement of the film. Its form is of a sort that in HSE06 is almost never as stable as charge +1, except in Ga-rich films with no In.", "r²SCAN": 0.03}, {"member": "cell 3, site 99", "note": "Its form leaves a lasting rearrangement of the film. Its form is of a sort that in HSE06 is almost never as stable as charge +1, except in Ga-rich films with no In.", "r²SCAN": 0.05}, {"member": "cell 4, site 100", "note": "Its form leaves a lasting rearrangement of the film. Its form is of a sort that in HSE06 is almost never as stable as charge +1, except in Ga-rich films with no In."}, {"member": "cell 4, site 116", "note": "Its form leaves a lasting rearrangement of the film. Its form lies over another that a wider search found at its site. Its form is of a sort that in HSE06 is almost never as stable as charge +1, except in Ga-rich films with no In.", "r²SCAN": -0.04}, {"member": "cell 4, site 120", "note": "Its form is of a sort that in HSE06 is almost never as stable as charge +1, except in Ga-rich films with no In.", "r²SCAN": 0.04}, {"member": "cell 4, site 93", "note": "Its form leaves a lasting rearrangement of the film. Its form lies over another that a wider search found at its site. Its form is of a sort that in HSE06 is almost never as stable as charge +1, except in Ga-rich films with no In.", "r²SCAN": -0.08}, {"member": "cell 4, site 93, from a search of the whole cell", "note": "Its form leaves a lasting rearrangement of the film. Its form is of a sort that in HSE06 is almost never as stable as charge +1, except in Ga-rich films with no In.", "r²SCAN": 0.07}, {"member": "cell 5, site 73", "note": "Its form leaves a lasting rearrangement of the film. Its form is of a sort that in HSE06 is almost never as stable as charge +1, except in Ga-rich films with no In.", "r²SCAN": 0.03}, {"member": "cell 5, site 80", "note": "Its form leaves a lasting rearrangement of the film. Its form is of a sort that in HSE06 is almost never as stable as charge +1, except in Ga-rich films with no In."}, {"member": "cell 5, site 87", "note": "Its form is of a sort that in HSE06 is almost never as stable as charge +1, except in Ga-rich films with no In.", "r²SCAN": -0.09}, {"member": "cell 5, site 92", "note": "Its form leaves a lasting rearrangement of the film. Its form is of a sort that in HSE06 is almost never as stable as charge +1, except in Ga-rich films with no In.", "r²SCAN": -0.01}, {"member": "cell 6, site 135", "note": "Its form is of a sort that in HSE06 is almost never as stable as charge +1, except in Ga-rich films with no In."}, {"member": "cell 6, site 160", "note": "Its form lies over another that a wider search found at its site. Its form is of a sort that in HSE06 is almost never as stable as charge +1, except in Ga-rich films with no In.", "r²SCAN": -0.09}, {"member": "cell 6, site 169", "note": "Its form is shallow in r²SCAN, and may ionise in a larger cell. Its form is of a sort that in HSE06 is almost never as stable as charge +1, except in Ga-rich films with no In.", "r²SCAN": -0.02}, {"member": "cell 6, site 92", "note": "Its form is of a sort that in HSE06 is almost never as stable as charge +1, except in Ga-rich films with no In."}, {"member": "cell 7, site 105", "note": "Its form leaves a lasting rearrangement of the film. Its form is of a sort that in HSE06 is almost never as stable as charge +1, except in Ga-rich films with no In."}, {"member": "cell 7, site 124", "note": "Its form is shallow in r²SCAN, and may ionise in a larger cell. Its form is of a sort that in HSE06 is almost never as stable as charge +1, except in Ga-rich films with no In.", "r²SCAN": 0.1}, {"member": "cell 7, site 131", "note": "Its form leaves a lasting rearrangement of the film. Its form is of a sort that in HSE06 is almost never as stable as charge +1, except in Ga-rich films with no In."}, {"member": "cell 7, site 89", "note": "Its form is of a sort that in HSE06 is almost never as stable as charge +1, except in Ga-rich films with no In.", "r²SCAN": -0.06}, {"member": "cell 8, site 115", "note": "Its form leaves a lasting rearrangement of the film. Its form is of a sort that in HSE06 is almost never as stable as charge +1, except in Ga-rich films with no In. Its form relaxes to another structure in HSE06.", "r²SCAN": -0.16}, {"member": "cell 8, site 147", "note": "Its form leaves a lasting rearrangement of the film. Its form lies over another that a wider search found at its site. Its form is of a sort that in HSE06 is almost never as stable as charge +1, except in Ga-rich films with no In."}, {"member": "cell 8, site 72", "note": "Its form leaves a lasting rearrangement of the film. Its form is of a sort that in HSE06 is almost never as stable as charge +1, except in Ga-rich films with no In.", "r²SCAN": -0.05}, {"member": "cell 8, site 95", "note": "Its form leaves a lasting rearrangement of the film. Its form lies over another that a wider search found at its site. Its form is of a sort that in HSE06 is almost never as stable as charge +1, except in Ga-rich films with no In."}]}, {"quantity": "the change from the perfect film in the number of the cell's O other than a hydroxyl's with an initial-state shift of over +0.8 eV at charge −1 (with two electrons trapped on metals)", "methods_and_checks": ["Plane-wave PAW DFT in VASP 6.6.1, with the potentials In_d, Ga_d_GW, Zn, O and H, at 450 eV, in a periodic amorphous cell of about 72 metal atoms, made self-consistent at the one k-point (¼, ¼, ¼). Each run begins with a rough one in PBEsol, which in a charged cell gives a BRMIX warning, as it starts from neutral atoms. Every run is a single point at a structure that r²SCAN relaxed in our DFT code, in a cell that a learned potential had quenched. A defect's structure is a minimum from a search about one site. It needn't be the lowest there, nor its charge the stable one. The cell has one defect for about 100 O, and a uniform background cancels any charge. Its O are matched to the perfect film's by the least movement, which also names any vacant site, and a distance from the defect is from the nearest of that site and its H. r²SCAN and LAK are meta-GGAs, and HSE06 is a screened hybrid. A shift is a core electron's binding energy, as XPS sees it, less its element's mean in the perfect cell. An initial-state shift has no hole, and is that of the depth of r²SCAN's 1s level, for the metals too. A shift with the hole comes from the cost in total energy of taking an electron from one atom's O 1s, In 3d, Ga 2p or Zn 2p shell and out of the cell, while the valence electrons relax, without spin, and the atoms and the other core electrons are held. That cost less the 1s level's depth is set against its mean over eight O, or two atoms of that metal, drawn at random from the perfect cell, and the difference is added to the initial-state shift. A defect's cell is aligned with the perfect one on the levels of the half of the atoms that lie furthest from the defect. The atoms described are any hydroxyl's O, the nearest metal to any H on metal and, where electrons are trapped, the nearby metal or pair of metals whose spheres gain most s electrons in r²SCAN. Beside an H, those must also match the metals that hold the electrons in our DFT code. If that leaves no O or no metal, the most changed one is added, which is that within 4 Å whose 1s level the defect moves most, up or down. In, Ga and Zn count as bonded to O within 2.65, 2.35 and 2.5 Å, and to H within 2.45, 2.2 and 2.25, and H to O within 1.3. An initial-state shift can have the wrong sign beside a defect: in our first 450 or so defects, r²SCAN's hole added 0.4 to 1.0 eV at a hydroxyl, and took 0.3 to 1.0 eV from a metal with trapped electrons, 0.2 ± 0.1 from a hydride's metal and 0.1 ± 0.2 from an O beside a vacancy. Beside a charged defect that was alone, with no free carriers, the shifts would be roughly 0.2 eV higher for each positive charge and lower for each negative one, which can be 100% of them, and that isn't added. The few drawn atoms leave the zero of the shifts with a hole unsure by about 0.04 eV, or 8% of a shift of 0.5 eV. In five defects' cells, a cutoff of 600 eV or four k-points moved r²SCAN's shifts by at most 0.01 eV, or 2% of their mean size. Between gases, such shifts were within about 5% of those of PySCF with all electrons, though each metal had only two or three gases. No larger cell was tried, and no second code has repeated a film. Against hydroxyls' measured O 1s shifts in eight crystalline hydroxides and oxyhydroxides, r²SCAN's were 14% (0.16 eV) off on average, mostly too small, which passes our bar of 25%. LAK's and HSE06's were 12% off. In amorphous InGaZnO₄, ZnGa₂O₄ and ZnAl₂O₄, seven separations of O 1s from a metal's line, less the same in that metal's own oxide, were 92% (0.23 eV) off in r²SCAN, which misses that bar, though the sources themselves scatter by 0.1 to 0.3 eV. The shifts of metal–metal bonds in GaSe and InSe had the right sign and were 33% too small, but are too few for a test. No shift at a vacancy or a hydride was checked."], "members": [{"member": "cell 1, site 135", "note": "Its form leaves a lasting rearrangement of the film. Its form is of a sort that in HSE06 is almost never as stable as charge +1, except in Ga-rich films with no In.", "r²SCAN": 1.0}, {"member": "cell 1, site 140", "note": "Its form lies over another that a wider search found at its site. Its form is of a sort that in HSE06 is almost never as stable as charge +1, except in Ga-rich films with no In.", "r²SCAN": 0.0}, {"member": "cell 1, site 152", "note": "Its form leaves a lasting rearrangement of the film. Its form is of a sort that in HSE06 is almost never as stable as charge +1, except in Ga-rich films with no In.", "r²SCAN": -1.0}, {"member": "cell 1, site 165", "note": "Its form leaves a lasting rearrangement of the film. Its form is of a sort that in HSE06 is almost never as stable as charge +1, except in Ga-rich films with no In.", "r²SCAN": 0.0}, {"member": "cell 2, site 131", "note": "Its form leaves a lasting rearrangement of the film. Its form is of a sort that in HSE06 is almost never as stable as charge +1, except in Ga-rich films with no In.", "r²SCAN": 1.0}, {"member": "cell 2, site 159", "note": "Its form is shallow in r²SCAN, and may ionise in a larger cell. Its form leaves a lasting rearrangement of the film. Its form is of a sort that in HSE06 is almost never as stable as charge +1, except in Ga-rich films with no In.", "r²SCAN": 0.0}, {"member": "cell 2, site 164", "note": "Its form is of a sort that in HSE06 is almost never as stable as charge +1, except in Ga-rich films with no In.", "r²SCAN": 3.0}, {"member": "cell 2, site 166", "note": "Its form is shallow in r²SCAN, and may ionise in a larger cell. Its form is of a sort that in HSE06 is almost never as stable as charge +1, except in Ga-rich films with no In.", "r²SCAN": 0.0}, {"member": "cell 3, site 121", "note": "Its form is of a sort that in HSE06 is almost never as stable as charge +1, except in Ga-rich films with no In.", "r²SCAN": 1.0}, {"member": "cell 3, site 164", "note": "Its form leaves a lasting rearrangement of the film. Its form is of a sort that in HSE06 is almost never as stable as charge +1, except in Ga-rich films with no In.", "r²SCAN": 0.0}, {"member": "cell 3, site 88", "note": "Its form leaves a lasting rearrangement of the film. Its form is of a sort that in HSE06 is almost never as stable as charge +1, except in Ga-rich films with no In.", "r²SCAN": 1.0}, {"member": "cell 3, site 99", "note": "Its form leaves a lasting rearrangement of the film. Its form is of a sort that in HSE06 is almost never as stable as charge +1, except in Ga-rich films with no In.", "r²SCAN": 0.0}, {"member": "cell 4, site 100", "note": "Its form leaves a lasting rearrangement of the film. Its form is of a sort that in HSE06 is almost never as stable as charge +1, except in Ga-rich films with no In.", "r²SCAN": 0.0}, {"member": "cell 4, site 116", "note": "Its form leaves a lasting rearrangement of the film. Its form lies over another that a wider search found at its site. Its form is of a sort that in HSE06 is almost never as stable as charge +1, except in Ga-rich films with no In.", "r²SCAN": 2.0}, {"member": "cell 4, site 120", "note": "Its form is of a sort that in HSE06 is almost never as stable as charge +1, except in Ga-rich films with no In.", "r²SCAN": -1.0}, {"member": "cell 4, site 93", "note": "Its form leaves a lasting rearrangement of the film. Its form lies over another that a wider search found at its site. Its form is of a sort that in HSE06 is almost never as stable as charge +1, except in Ga-rich films with no In.", "r²SCAN": 0.0}, {"member": "cell 4, site 93, from a search of the whole cell", "note": "Its form leaves a lasting rearrangement of the film. Its form is of a sort that in HSE06 is almost never as stable as charge +1, except in Ga-rich films with no In.", "r²SCAN": 2.0}, {"member": "cell 5, site 73", "note": "Its form leaves a lasting rearrangement of the film. Its form is of a sort that in HSE06 is almost never as stable as charge +1, except in Ga-rich films with no In.", "r²SCAN": -1.0}, {"member": "cell 5, site 80", "note": "Its form leaves a lasting rearrangement of the film. Its form is of a sort that in HSE06 is almost never as stable as charge +1, except in Ga-rich films with no In.", "r²SCAN": -1.0}, {"member": "cell 5, site 87", "note": "Its form is of a sort that in HSE06 is almost never as stable as charge +1, except in Ga-rich films with no In.", "r²SCAN": 0.0}, {"member": "cell 5, site 92", "note": "Its form leaves a lasting rearrangement of the film. Its form is of a sort that in HSE06 is almost never as stable as charge +1, except in Ga-rich films with no In.", "r²SCAN": -2.0}, {"member": "cell 6, site 135", "note": "Its form is of a sort that in HSE06 is almost never as stable as charge +1, except in Ga-rich films with no In.", "r²SCAN": -1.0}, {"member": "cell 6, site 160", "note": "Its form lies over another that a wider search found at its site. Its form is of a sort that in HSE06 is almost never as stable as charge +1, except in Ga-rich films with no In.", "r²SCAN": -1.0}, {"member": "cell 6, site 169", "note": "Its form is shallow in r²SCAN, and may ionise in a larger cell. Its form is of a sort that in HSE06 is almost never as stable as charge +1, except in Ga-rich films with no In.", "r²SCAN": -2.0}, {"member": "cell 6, site 92", "note": "Its form is of a sort that in HSE06 is almost never as stable as charge +1, except in Ga-rich films with no In.", "r²SCAN": -1.0}, {"member": "cell 7, site 105", "note": "Its form leaves a lasting rearrangement of the film. Its form is of a sort that in HSE06 is almost never as stable as charge +1, except in Ga-rich films with no In.", "r²SCAN": 1.0}, {"member": "cell 7, site 124", "note": "Its form is shallow in r²SCAN, and may ionise in a larger cell. Its form is of a sort that in HSE06 is almost never as stable as charge +1, except in Ga-rich films with no In.", "r²SCAN": 1.0}, {"member": "cell 7, site 131", "note": "Its form leaves a lasting rearrangement of the film. Its form is of a sort that in HSE06 is almost never as stable as charge +1, except in Ga-rich films with no In.", "r²SCAN": 2.0}, {"member": "cell 7, site 89", "note": "Its form is of a sort that in HSE06 is almost never as stable as charge +1, except in Ga-rich films with no In.", "r²SCAN": -1.0}, {"member": "cell 8, site 115", "note": "Its form leaves a lasting rearrangement of the film. Its form is of a sort that in HSE06 is almost never as stable as charge +1, except in Ga-rich films with no In. Its form relaxes to another structure in HSE06.", "r²SCAN": 0.0}, {"member": "cell 8, site 147", "note": "Its form leaves a lasting rearrangement of the film. Its form lies over another that a wider search found at its site. Its form is of a sort that in HSE06 is almost never as stable as charge +1, except in Ga-rich films with no In.", "r²SCAN": -1.0}, {"member": "cell 8, site 72", "note": "Its form leaves a lasting rearrangement of the film. Its form is of a sort that in HSE06 is almost never as stable as charge +1, except in Ga-rich films with no In.", "r²SCAN": -2.0}, {"member": "cell 8, site 95", "note": "Its form leaves a lasting rearrangement of the film. Its form lies over another that a wider search found at its site. Its form is of a sort that in HSE06 is almost never as stable as charge +1, except in Ga-rich films with no In.", "r²SCAN": -3.0}]}, {"quantity": "the change from the perfect film in the mean initial-state shift of the O other than a hydroxyl's within 4 Å of the defect at charge +1, in eV", "methods_and_checks": ["Plane-wave PAW DFT in VASP 6.6.1, with the potentials In_d, Ga_d_GW, Zn, O and H, at 450 eV, in a periodic amorphous cell of about 72 metal atoms, made self-consistent at the one k-point (¼, ¼, ¼). Each run begins with a rough one in PBEsol, which in a charged cell gives a BRMIX warning, as it starts from neutral atoms. Every run is a single point at a structure that r²SCAN relaxed in our DFT code, in a cell that a learned potential had quenched. A defect's structure is a minimum from a search about one site. It needn't be the lowest there, nor its charge the stable one. The cell has one defect for about 100 O, and a uniform background cancels any charge. Its O are matched to the perfect film's by the least movement, which also names any vacant site, and a distance from the defect is from the nearest of that site and its H. r²SCAN and LAK are meta-GGAs, and HSE06 is a screened hybrid. A shift is a core electron's binding energy, as XPS sees it, less its element's mean in the perfect cell. An initial-state shift has no hole, and is that of the depth of r²SCAN's 1s level, for the metals too. A shift with the hole comes from the cost in total energy of taking an electron from one atom's O 1s, In 3d, Ga 2p or Zn 2p shell and out of the cell, while the valence electrons relax, without spin, and the atoms and the other core electrons are held. That cost less the 1s level's depth is set against its mean over eight O, or two atoms of that metal, drawn at random from the perfect cell, and the difference is added to the initial-state shift. A defect's cell is aligned with the perfect one on the levels of the half of the atoms that lie furthest from the defect. The atoms described are any hydroxyl's O, the nearest metal to any H on metal and, where electrons are trapped, the nearby metal or pair of metals whose spheres gain most s electrons in r²SCAN. Beside an H, those must also match the metals that hold the electrons in our DFT code. If that leaves no O or no metal, the most changed one is added, which is that within 4 Å whose 1s level the defect moves most, up or down. In, Ga and Zn count as bonded to O within 2.65, 2.35 and 2.5 Å, and to H within 2.45, 2.2 and 2.25, and H to O within 1.3. An initial-state shift can have the wrong sign beside a defect: in our first 450 or so defects, r²SCAN's hole added 0.4 to 1.0 eV at a hydroxyl, and took 0.3 to 1.0 eV from a metal with trapped electrons, 0.2 ± 0.1 from a hydride's metal and 0.1 ± 0.2 from an O beside a vacancy. Beside a charged defect that was alone, with no free carriers, the shifts would be roughly 0.2 eV higher for each positive charge and lower for each negative one, which can be 100% of them, and that isn't added. The few drawn atoms leave the zero of the shifts with a hole unsure by about 0.04 eV, or 8% of a shift of 0.5 eV. In five defects' cells, a cutoff of 600 eV or four k-points moved r²SCAN's shifts by at most 0.01 eV, or 2% of their mean size. Between gases, such shifts were within about 5% of those of PySCF with all electrons, though each metal had only two or three gases. No larger cell was tried, and no second code has repeated a film. Against hydroxyls' measured O 1s shifts in eight crystalline hydroxides and oxyhydroxides, r²SCAN's were 14% (0.16 eV) off on average, mostly too small, which passes our bar of 25%. LAK's and HSE06's were 12% off. In amorphous InGaZnO₄, ZnGa₂O₄ and ZnAl₂O₄, seven separations of O 1s from a metal's line, less the same in that metal's own oxide, were 92% (0.23 eV) off in r²SCAN, which misses that bar, though the sources themselves scatter by 0.1 to 0.3 eV. The shifts of metal–metal bonds in GaSe and InSe had the right sign and were 33% too small, but are too few for a test. No shift at a vacancy or a hydride was checked."], "members": [{"member": "cell 1, site 135", "note": "Its form leaves a lasting rearrangement of the film.", "r²SCAN": 0.2}, {"member": "cell 1, site 140", "note": "Its form leaves a lasting rearrangement of the film.", "r²SCAN": -0.01}, {"member": "cell 1, site 152"}, {"member": "cell 1, site 165", "r²SCAN": 0.05}, {"member": "cell 2, site 131", "r²SCAN": 0.07}, {"member": "cell 2, site 159", "note": "Its form leaves a lasting rearrangement of the film.", "r²SCAN": 0.06}, {"member": "cell 2, site 164", "note": "Its form lies over another that a wider search found at its site.", "r²SCAN": 0.04}, {"member": "cell 2, site 166"}, {"member": "cell 3, site 121", "note": "Its form lies over another that a wider search found at its site.", "r²SCAN": 0.09}, {"member": "cell 3, site 164", "r²SCAN": 0.09}, {"member": "cell 3, site 88"}, {"member": "cell 3, site 99"}, {"member": "cell 4, site 100", "note": "Its form leaves a lasting rearrangement of the film."}, {"member": "cell 4, site 116"}, {"member": "cell 4, site 120", "note": "Its form leaves a lasting rearrangement of the film. Its form lies over another that a wider search found at its site."}, {"member": "cell 4, site 93", "note": "Its form leaves a lasting rearrangement of the film.", "r²SCAN": 0.0}, {"member": "cell 5, site 73", "note": "Its form leaves a lasting rearrangement of the film.", "r²SCAN": 0.02}, {"member": "cell 5, site 80", "r²SCAN": 0.1}, {"member": "cell 5, site 87"}, {"member": "cell 5, site 92", "r²SCAN": 0.08}, {"member": "cell 6, site 135", "note": "Its form leaves a lasting rearrangement of the film."}, {"member": "cell 6, site 160"}, {"member": "cell 6, site 169", "r²SCAN": 0.15}, {"member": "cell 6, site 92", "note": "Its form leaves a lasting rearrangement of the film.", "r²SCAN": 0.08}, {"member": "cell 7, site 105", "r²SCAN": 0.16}, {"member": "cell 7, site 124", "note": "Its form leaves a lasting rearrangement of the film.", "r²SCAN": 0.05}, {"member": "cell 7, site 131", "r²SCAN": 0.08}, {"member": "cell 7, site 89", "note": "Its form lies over another that a wider search found at its site.", "r²SCAN": 0.15}, {"member": "cell 8, site 115", "r²SCAN": 0.09}, {"member": "cell 8, site 147"}, {"member": "cell 8, site 72"}, {"member": "cell 8, site 95", "note": "Its form relaxes to another structure in HSE06.", "r²SCAN": 0.01}]}, {"quantity": "the change from the perfect film in the number of the cell's O other than a hydroxyl's with an initial-state shift of over +0.8 eV at charge +1", "methods_and_checks": ["Plane-wave PAW DFT in VASP 6.6.1, with the potentials In_d, Ga_d_GW, Zn, O and H, at 450 eV, in a periodic amorphous cell of about 72 metal atoms, made self-consistent at the one k-point (¼, ¼, ¼). Each run begins with a rough one in PBEsol, which in a charged cell gives a BRMIX warning, as it starts from neutral atoms. Every run is a single point at a structure that r²SCAN relaxed in our DFT code, in a cell that a learned potential had quenched. A defect's structure is a minimum from a search about one site. It needn't be the lowest there, nor its charge the stable one. The cell has one defect for about 100 O, and a uniform background cancels any charge. Its O are matched to the perfect film's by the least movement, which also names any vacant site, and a distance from the defect is from the nearest of that site and its H. r²SCAN and LAK are meta-GGAs, and HSE06 is a screened hybrid. A shift is a core electron's binding energy, as XPS sees it, less its element's mean in the perfect cell. An initial-state shift has no hole, and is that of the depth of r²SCAN's 1s level, for the metals too. A shift with the hole comes from the cost in total energy of taking an electron from one atom's O 1s, In 3d, Ga 2p or Zn 2p shell and out of the cell, while the valence electrons relax, without spin, and the atoms and the other core electrons are held. That cost less the 1s level's depth is set against its mean over eight O, or two atoms of that metal, drawn at random from the perfect cell, and the difference is added to the initial-state shift. A defect's cell is aligned with the perfect one on the levels of the half of the atoms that lie furthest from the defect. The atoms described are any hydroxyl's O, the nearest metal to any H on metal and, where electrons are trapped, the nearby metal or pair of metals whose spheres gain most s electrons in r²SCAN. Beside an H, those must also match the metals that hold the electrons in our DFT code. If that leaves no O or no metal, the most changed one is added, which is that within 4 Å whose 1s level the defect moves most, up or down. In, Ga and Zn count as bonded to O within 2.65, 2.35 and 2.5 Å, and to H within 2.45, 2.2 and 2.25, and H to O within 1.3. An initial-state shift can have the wrong sign beside a defect: in our first 450 or so defects, r²SCAN's hole added 0.4 to 1.0 eV at a hydroxyl, and took 0.3 to 1.0 eV from a metal with trapped electrons, 0.2 ± 0.1 from a hydride's metal and 0.1 ± 0.2 from an O beside a vacancy. Beside a charged defect that was alone, with no free carriers, the shifts would be roughly 0.2 eV higher for each positive charge and lower for each negative one, which can be 100% of them, and that isn't added. The few drawn atoms leave the zero of the shifts with a hole unsure by about 0.04 eV, or 8% of a shift of 0.5 eV. In five defects' cells, a cutoff of 600 eV or four k-points moved r²SCAN's shifts by at most 0.01 eV, or 2% of their mean size. Between gases, such shifts were within about 5% of those of PySCF with all electrons, though each metal had only two or three gases. No larger cell was tried, and no second code has repeated a film. Against hydroxyls' measured O 1s shifts in eight crystalline hydroxides and oxyhydroxides, r²SCAN's were 14% (0.16 eV) off on average, mostly too small, which passes our bar of 25%. LAK's and HSE06's were 12% off. In amorphous InGaZnO₄, ZnGa₂O₄ and ZnAl₂O₄, seven separations of O 1s from a metal's line, less the same in that metal's own oxide, were 92% (0.23 eV) off in r²SCAN, which misses that bar, though the sources themselves scatter by 0.1 to 0.3 eV. The shifts of metal–metal bonds in GaSe and InSe had the right sign and were 33% too small, but are too few for a test. No shift at a vacancy or a hydride was checked."], "members": [{"member": "cell 1, site 135", "note": "Its form leaves a lasting rearrangement of the film.", "r²SCAN": 3.0}, {"member": "cell 1, site 140", "note": "Its form leaves a lasting rearrangement of the film.", "r²SCAN": 1.0}, {"member": "cell 1, site 152", "r²SCAN": 0.0}, {"member": "cell 1, site 165", "r²SCAN": 0.0}, {"member": "cell 2, site 131", "r²SCAN": 0.0}, {"member": "cell 2, site 159", "note": "Its form leaves a lasting rearrangement of the film.", "r²SCAN": 3.0}, {"member": "cell 2, site 164", "note": "Its form lies over another that a wider search found at its site.", "r²SCAN": 1.0}, {"member": "cell 2, site 166", "r²SCAN": 1.0}, {"member": "cell 3, site 121", "note": "Its form lies over another that a wider search found at its site.", "r²SCAN": 1.0}, {"member": "cell 3, site 164", "r²SCAN": 0.0}, {"member": "cell 3, site 88", "r²SCAN": 1.0}, {"member": "cell 3, site 99", "r²SCAN": 0.0}, {"member": "cell 4, site 100", "note": "Its form leaves a lasting rearrangement of the film.", "r²SCAN": 0.0}, {"member": "cell 4, site 116", "r²SCAN": 0.0}, {"member": "cell 4, site 120", "note": "Its form leaves a lasting rearrangement of the film. Its form lies over another that a wider search found at its site.", "r²SCAN": 1.0}, {"member": "cell 4, site 93", "note": "Its form leaves a lasting rearrangement of the film.", "r²SCAN": 0.0}, {"member": "cell 5, site 73", "note": "Its form leaves a lasting rearrangement of the film.", "r²SCAN": 0.0}, {"member": "cell 5, site 80", "r²SCAN": -1.0}, {"member": "cell 5, site 87", "r²SCAN": -1.0}, {"member": "cell 5, site 92", "r²SCAN": 0.0}, {"member": "cell 6, site 135", "note": "Its form leaves a lasting rearrangement of the film.", "r²SCAN": 1.0}, {"member": "cell 6, site 160", "r²SCAN": 0.0}, {"member": "cell 6, site 169", "r²SCAN": 0.0}, {"member": "cell 6, site 92", "note": "Its form leaves a lasting rearrangement of the film.", "r²SCAN": 0.0}, {"member": "cell 7, site 105", "r²SCAN": 2.0}, {"member": "cell 7, site 124", "note": "Its form leaves a lasting rearrangement of the film.", "r²SCAN": 1.0}, {"member": "cell 7, site 131", "r²SCAN": 0.0}, {"member": "cell 7, site 89", "note": "Its form lies over another that a wider search found at its site.", "r²SCAN": 0.0}, {"member": "cell 8, site 115", "r²SCAN": -1.0}, {"member": "cell 8, site 147", "r²SCAN": 0.0}, {"member": "cell 8, site 72", "r²SCAN": 0.0}, {"member": "cell 8, site 95", "note": "Its form relaxes to another structure in HSE06.", "r²SCAN": -1.0}]}, {"quantity": "the Ga 2p shift of the nearest metal to an H on metal at charge −1, with the hole, in eV", "methods_and_checks": ["Plane-wave PAW DFT in VASP 6.6.1, with the potentials In_d, Ga_d_GW, Zn, O and H, at 450 eV, in a periodic amorphous cell of about 72 metal atoms, made self-consistent at the one k-point (¼, ¼, ¼). Each run begins with a rough one in PBEsol, which in a charged cell gives a BRMIX warning, as it starts from neutral atoms. Every run is a single point at a structure that r²SCAN relaxed in our DFT code, in a cell that a learned potential had quenched. A defect's structure is a minimum from a search about one site. It needn't be the lowest there, nor its charge the stable one. The cell has one defect for about 100 O, and a uniform background cancels any charge. Its O are matched to the perfect film's by the least movement, which also names any vacant site, and a distance from the defect is from the nearest of that site and its H. r²SCAN and LAK are meta-GGAs, and HSE06 is a screened hybrid. A shift is a core electron's binding energy, as XPS sees it, less its element's mean in the perfect cell. An initial-state shift has no hole, and is that of the depth of r²SCAN's 1s level, for the metals too. A shift with the hole comes from the cost in total energy of taking an electron from one atom's O 1s, In 3d, Ga 2p or Zn 2p shell and out of the cell, while the valence electrons relax, without spin, and the atoms and the other core electrons are held. That cost less the 1s level's depth is set against its mean over eight O, or two atoms of that metal, drawn at random from the perfect cell, and the difference is added to the initial-state shift. A defect's cell is aligned with the perfect one on the levels of the half of the atoms that lie furthest from the defect. The atoms described are any hydroxyl's O, the nearest metal to any H on metal and, where electrons are trapped, the nearby metal or pair of metals whose spheres gain most s electrons in r²SCAN. Beside an H, those must also match the metals that hold the electrons in our DFT code. If that leaves no O or no metal, the most changed one is added, which is that within 4 Å whose 1s level the defect moves most, up or down. In, Ga and Zn count as bonded to O within 2.65, 2.35 and 2.5 Å, and to H within 2.45, 2.2 and 2.25, and H to O within 1.3. An initial-state shift can have the wrong sign beside a defect: in our first 450 or so defects, r²SCAN's hole added 0.4 to 1.0 eV at a hydroxyl, and took 0.3 to 1.0 eV from a metal with trapped electrons, 0.2 ± 0.1 from a hydride's metal and 0.1 ± 0.2 from an O beside a vacancy. Beside a charged defect that was alone, with no free carriers, the shifts would be roughly 0.2 eV higher for each positive charge and lower for each negative one, which can be 100% of them, and that isn't added. The few drawn atoms leave the zero of the shifts with a hole unsure by about 0.04 eV, or 8% of a shift of 0.5 eV. In five defects' cells, a cutoff of 600 eV or four k-points moved r²SCAN's shifts by at most 0.01 eV, or 2% of their mean size. Between gases, such shifts were within about 5% of those of PySCF with all electrons, though each metal had only two or three gases. No larger cell was tried, and no second code has repeated a film. Against hydroxyls' measured O 1s shifts in eight crystalline hydroxides and oxyhydroxides, r²SCAN's were 14% (0.16 eV) off on average, mostly too small, which passes our bar of 25%. LAK's and HSE06's were 12% off. In amorphous InGaZnO₄, ZnGa₂O₄ and ZnAl₂O₄, seven separations of O 1s from a metal's line, less the same in that metal's own oxide, were 92% (0.23 eV) off in r²SCAN, which misses that bar, though the sources themselves scatter by 0.1 to 0.3 eV. The shifts of metal–metal bonds in GaSe and InSe had the right sign and were 33% too small, but are too few for a test. No shift at a vacancy or a hydride was checked."], "members": [{"note": "Its form is of a sort that usually isn't the lowest at this charge.", "r²SCAN": 0.01, "LAK": 0.01, "HSE06": -0.03}, {"member": "cell 1, site 165, Ga 30 (4 O and 1 H)", "note": "Its form leaves a lasting rearrangement of the film. Its form is of a sort that usually isn't the lowest at this charge.", "r²SCAN": -0.53, "LAK": -0.52}, {"note": "Its form is of a sort that usually isn't the lowest at this charge.", "r²SCAN": -0.59, "LAK": -0.65, "HSE06": -0.61}, {"member": "cell 2, site 166, Ga 43 (3 O and 1 H)", "note": "Its form is of a sort that usually isn't the lowest at this charge.", "LAK": -0.45}, {"member": "cell 3, site 88, Ga 44 (4 O and 1 H)", "note": "Its form lies over another that a wider search found at its site. Its form is of a sort that usually isn't the lowest at this charge.", "r²SCAN": -0.05, "LAK": -0.06, "HSE06": -0.05}, {"member": "cell 3, site 88, from a later search, Ga 44 (4 O and 1 H)", "note": "Its form is of a sort that usually isn't the lowest at this charge.", "r²SCAN": -0.2}, {"member": "cell 3, site 99, Ga 59 (4 O and 1 H)", "note": "Its form is of a sort that usually isn't the lowest at this charge.", "r²SCAN": -0.42, "HSE06": -0.45}, {"member": "cell 4, site 100, Ga 60 (3 O and 1 H)", "note": "Its form is of a sort that usually isn't the lowest at this charge.", "LAK": -0.59}, {"note": "Its form is of a sort that usually isn't the lowest at this charge.", "r²SCAN": -0.33, "LAK": -0.34, "HSE06": -0.35}, {"member": "cell 5, site 73, Ga 55 (4 O and 1 H)", "note": "Its form is of a sort that usually isn't the lowest at this charge.", "r²SCAN": 0.03, "LAK": 0.04, "HSE06": 0.05}, {"member": "cell 5, site 80, Ga 41 (4 O and 1 H)", "note": "Its form leaves a lasting rearrangement of the film. Its form is of a sort that usually isn't the lowest at this charge."}, {"member": "cell 5, site 87, Ga 60 (4 O and 1 H)", "note": "Its form is of a sort that usually isn't the lowest at this charge.", "LAK": -0.15}, {"member": "cell 5, site 92, Ga 47 (4 O and 1 H)", "note": "Its form leaves a lasting rearrangement of the film. Its form is of a sort that usually isn't the lowest at this charge.", "HSE06": -0.5}, {"member": "cell 6, site 169, Ga 58 (3 O and 1 H)", "note": "Its form is of a sort that usually isn't the lowest at this charge.", "r²SCAN": -0.55, "LAK": -0.59, "HSE06": -0.58}, {"member": "cell 6, site 92, Ga 32 (3 O and 1 H)", "note": "Its form is of a sort that usually isn't the lowest at this charge.", "r²SCAN": 0.05, "LAK": 0.04, "HSE06": 0.04}, {"member": "cell 7, site 105, Ga 46 (3 O and 1 H)", "note": "Its form leaves a lasting rearrangement of the film. Its form is of a sort that usually isn't the lowest at this charge.", "r²SCAN": -0.44, "LAK": -0.45, "HSE06": -0.48}, {"note": "Its form is of a sort that usually isn't the lowest at this charge.", "r²SCAN": -0.46, "LAK": -0.44, "HSE06": -0.46}, {"member": "cell 7, site 89, Ga 69 (3 O and 1 H)", "note": "Its form is of a sort that usually isn't the lowest at this charge.", "r²SCAN": -0.4}, {"member": "cell 8, site 115, Ga 46 (4 O and 1 H)", "note": "Its form leaves a lasting rearrangement of the film. Its form is of a sort that usually isn't the lowest at this charge.", "r²SCAN": -0.44, "HSE06": -0.44}, {"member": "cell 8, site 147, Ga 29 (4 O and 1 H)", "note": "Its form leaves a lasting rearrangement of the film. Its form is of a sort that usually isn't the lowest at this charge.", "r²SCAN": -0.2}, {"member": "cell 8, site 72, Ga 69 (5 O and 1 H)", "note": "Its form is of a sort that usually isn't the lowest at this charge.", "r²SCAN": -0.33, "LAK": -0.25, "HSE06": -0.34}, {"member": "cell 8, site 95, Ga 41 (5 O and 1 H)", "note": "Its form is of a sort that usually isn't the lowest at this charge.", "r²SCAN": -0.2}]}, {"quantity": "the Ga 2p shift of a metal with a share of the trapped electrons at charge −1 (with two electrons trapped on metals), with the hole, in eV", "methods_and_checks": ["Plane-wave PAW DFT in VASP 6.6.1, with the potentials In_d, Ga_d_GW, Zn, O and H, at 450 eV, in a periodic amorphous cell of about 72 metal atoms, made self-consistent at the one k-point (¼, ¼, ¼). Each run begins with a rough one in PBEsol, which in a charged cell gives a BRMIX warning, as it starts from neutral atoms. Every run is a single point at a structure that r²SCAN relaxed in our DFT code, in a cell that a learned potential had quenched. A defect's structure is a minimum from a search about one site. It needn't be the lowest there, nor its charge the stable one. The cell has one defect for about 100 O, and a uniform background cancels any charge. Its O are matched to the perfect film's by the least movement, which also names any vacant site, and a distance from the defect is from the nearest of that site and its H. r²SCAN and LAK are meta-GGAs, and HSE06 is a screened hybrid. A shift is a core electron's binding energy, as XPS sees it, less its element's mean in the perfect cell. An initial-state shift has no hole, and is that of the depth of r²SCAN's 1s level, for the metals too. A shift with the hole comes from the cost in total energy of taking an electron from one atom's O 1s, In 3d, Ga 2p or Zn 2p shell and out of the cell, while the valence electrons relax, without spin, and the atoms and the other core electrons are held. That cost less the 1s level's depth is set against its mean over eight O, or two atoms of that metal, drawn at random from the perfect cell, and the difference is added to the initial-state shift. A defect's cell is aligned with the perfect one on the levels of the half of the atoms that lie furthest from the defect. The atoms described are any hydroxyl's O, the nearest metal to any H on metal and, where electrons are trapped, the nearby metal or pair of metals whose spheres gain most s electrons in r²SCAN. Beside an H, those must also match the metals that hold the electrons in our DFT code. If that leaves no O or no metal, the most changed one is added, which is that within 4 Å whose 1s level the defect moves most, up or down. In, Ga and Zn count as bonded to O within 2.65, 2.35 and 2.5 Å, and to H within 2.45, 2.2 and 2.25, and H to O within 1.3. An initial-state shift can have the wrong sign beside a defect: in our first 450 or so defects, r²SCAN's hole added 0.4 to 1.0 eV at a hydroxyl, and took 0.3 to 1.0 eV from a metal with trapped electrons, 0.2 ± 0.1 from a hydride's metal and 0.1 ± 0.2 from an O beside a vacancy. Beside a charged defect that was alone, with no free carriers, the shifts would be roughly 0.2 eV higher for each positive charge and lower for each negative one, which can be 100% of them, and that isn't added. The few drawn atoms leave the zero of the shifts with a hole unsure by about 0.04 eV, or 8% of a shift of 0.5 eV. In five defects' cells, a cutoff of 600 eV or four k-points moved r²SCAN's shifts by at most 0.01 eV, or 2% of their mean size. Between gases, such shifts were within about 5% of those of PySCF with all electrons, though each metal had only two or three gases. No larger cell was tried, and no second code has repeated a film. Against hydroxyls' measured O 1s shifts in eight crystalline hydroxides and oxyhydroxides, r²SCAN's were 14% (0.16 eV) off on average, mostly too small, which passes our bar of 25%. LAK's and HSE06's were 12% off. In amorphous InGaZnO₄, ZnGa₂O₄ and ZnAl₂O₄, seven separations of O 1s from a metal's line, less the same in that metal's own oxide, were 92% (0.23 eV) off in r²SCAN, which misses that bar, though the sources themselves scatter by 0.1 to 0.3 eV. The shifts of metal–metal bonds in GaSe and InSe had the right sign and were 33% too small, but are too few for a test. No shift at a vacancy or a hydride was checked."], "members": [{"note": "Its form leaves a lasting rearrangement of the film. Its form is of a sort that in HSE06 is almost never as stable as charge +1, except in Ga-rich films with no In.", "r²SCAN": -0.61, "LAK": -0.66, "HSE06": -0.66}, {"note": "Its form leaves a lasting rearrangement of the film. Its form is of a sort that in HSE06 is almost never as stable as charge +1, except in Ga-rich films with no In.", "LAK": -0.3}, {"note": "Its form is of a sort that in HSE06 is almost never as stable as charge +1, except in Ga-rich films with no In.", "LAK": -0.51}, {"member": "cell 4, site 100, Ga 63 (3 O)", "note": "Its form leaves a lasting rearrangement of the film. Its form is of a sort that in HSE06 is almost never as stable as charge +1, except in Ga-rich films with no In.", "r²SCAN": -0.63, "LAK": -0.66}, {"member": "cell 4, site 93, Ga 67 (3 O)", "note": "Its form leaves a lasting rearrangement of the film. Its form lies over another that a wider search found at its site. Its form is of a sort that in HSE06 is almost never as stable as charge +1, except in Ga-rich films with no In.", "r²SCAN": -0.01, "LAK": -0.04, "HSE06": 0.01}, {"member": "cell 5, site 73, Ga 61 (3 O)", "note": "Its form leaves a lasting rearrangement of the film. Its form is of a sort that in HSE06 is almost never as stable as charge +1, except in Ga-rich films with no In.", "r²SCAN": -0.5, "LAK": -0.55, "HSE06": -0.53}, {"member": "cell 5, site 73, Ga 71 (3 O)", "note": "Its form leaves a lasting rearrangement of the film. Its form is of a sort that in HSE06 is almost never as stable as charge +1, except in Ga-rich films with no In."}, {"member": "cell 5, site 92, Ga 26 (3 O)", "note": "Its form leaves a lasting rearrangement of the film. Its form is of a sort that in HSE06 is almost never as stable as charge +1, except in Ga-rich films with no In.", "r²SCAN": -0.54, "LAK": -0.59}, {"note": "Its form is of a sort that in HSE06 is almost never as stable as charge +1, except in Ga-rich films with no In.", "r²SCAN": -0.8}, {"member": "cell 6, site 160, Ga 42 (3 O)", "note": "Its form lies over another that a wider search found at its site. Its form is of a sort that in HSE06 is almost never as stable as charge +1, except in Ga-rich films with no In.", "r²SCAN": -0.77, "LAK": -0.81}, {"member": "cell 6, site 92, Ga 32 (3 O)", "note": "Its form is of a sort that in HSE06 is almost never as stable as charge +1, except in Ga-rich films with no In.", "LAK": -0.6, "HSE06": -0.61}, {"member": "cell 7, site 105, Ga 45 (3 O)", "note": "Its form leaves a lasting rearrangement of the film. Its form is of a sort that in HSE06 is almost never as stable as charge +1, except in Ga-rich films with no In.", "LAK": -0.87, "HSE06": -0.88}, {"note": "Its form leaves a lasting rearrangement of the film. Its form is of a sort that in HSE06 is almost never as stable as charge +1, except in Ga-rich films with no In."}, {"member": "cell 7, site 89, Ga 44 (3 O)", "note": "Its form is of a sort that in HSE06 is almost never as stable as charge +1, except in Ga-rich films with no In.", "r²SCAN": -0.2, "HSE06": -0.2}, {"member": "cell 8, site 115, Ga 27 (3 O)", "note": "Its form leaves a lasting rearrangement of the film. Its form is of a sort that in HSE06 is almost never as stable as charge +1, except in Ga-rich films with no In. Its form relaxes to another structure in HSE06.", "r²SCAN": -0.5, "LAK": -0.53, "HSE06": -0.52}, {"member": "cell 8, site 147, Ga 27 (3 O)", "note": "Its form leaves a lasting rearrangement of the film. Its form lies over another that a wider search found at its site. Its form is of a sort that in HSE06 is almost never as stable as charge +1, except in Ga-rich films with no In.", "r²SCAN": -0.62, "LAK": -0.66, "HSE06": -0.65}, {"member": "cell 8, site 72, Ga 42 (4 O)", "note": "Its form leaves a lasting rearrangement of the film. Its form is of a sort that in HSE06 is almost never as stable as charge +1, except in Ga-rich films with no In.", "r²SCAN": -0.25, "HSE06": -0.26}, {"member": "cell 8, site 72, Ga 52 (3 O)", "note": "Its form leaves a lasting rearrangement of the film. Its form is of a sort that in HSE06 is almost never as stable as charge +1, except in Ga-rich films with no In.", "r²SCAN": -0.46, "LAK": -0.45, "HSE06": -0.49}, {"member": "cell 8, site 95, Ga 41 (3 O)", "note": "Its form leaves a lasting rearrangement of the film. Its form lies over another that a wider search found at its site. Its form is of a sort that in HSE06 is almost never as stable as charge +1, except in Ga-rich films with no In.", "LAK": -0.08}]}, {"quantity": "the Ga 2p shift of the most changed metal within 4 Å at charge +1, with the hole, in eV", "methods_and_checks": ["Plane-wave PAW DFT in VASP 6.6.1, with the potentials In_d, Ga_d_GW, Zn, O and H, at 450 eV, in a periodic amorphous cell of about 72 metal atoms, made self-consistent at the one k-point (¼, ¼, ¼). Each run begins with a rough one in PBEsol, which in a charged cell gives a BRMIX warning, as it starts from neutral atoms. Every run is a single point at a structure that r²SCAN relaxed in our DFT code, in a cell that a learned potential had quenched. A defect's structure is a minimum from a search about one site. It needn't be the lowest there, nor its charge the stable one. The cell has one defect for about 100 O, and a uniform background cancels any charge. Its O are matched to the perfect film's by the least movement, which also names any vacant site, and a distance from the defect is from the nearest of that site and its H. r²SCAN and LAK are meta-GGAs, and HSE06 is a screened hybrid. A shift is a core electron's binding energy, as XPS sees it, less its element's mean in the perfect cell. An initial-state shift has no hole, and is that of the depth of r²SCAN's 1s level, for the metals too. A shift with the hole comes from the cost in total energy of taking an electron from one atom's O 1s, In 3d, Ga 2p or Zn 2p shell and out of the cell, while the valence electrons relax, without spin, and the atoms and the other core electrons are held. That cost less the 1s level's depth is set against its mean over eight O, or two atoms of that metal, drawn at random from the perfect cell, and the difference is added to the initial-state shift. A defect's cell is aligned with the perfect one on the levels of the half of the atoms that lie furthest from the defect. The atoms described are any hydroxyl's O, the nearest metal to any H on metal and, where electrons are trapped, the nearby metal or pair of metals whose spheres gain most s electrons in r²SCAN. Beside an H, those must also match the metals that hold the electrons in our DFT code. If that leaves no O or no metal, the most changed one is added, which is that within 4 Å whose 1s level the defect moves most, up or down. In, Ga and Zn count as bonded to O within 2.65, 2.35 and 2.5 Å, and to H within 2.45, 2.2 and 2.25, and H to O within 1.3. An initial-state shift can have the wrong sign beside a defect: in our first 450 or so defects, r²SCAN's hole added 0.4 to 1.0 eV at a hydroxyl, and took 0.3 to 1.0 eV from a metal with trapped electrons, 0.2 ± 0.1 from a hydride's metal and 0.1 ± 0.2 from an O beside a vacancy. Beside a charged defect that was alone, with no free carriers, the shifts would be roughly 0.2 eV higher for each positive charge and lower for each negative one, which can be 100% of them, and that isn't added. The few drawn atoms leave the zero of the shifts with a hole unsure by about 0.04 eV, or 8% of a shift of 0.5 eV. In five defects' cells, a cutoff of 600 eV or four k-points moved r²SCAN's shifts by at most 0.01 eV, or 2% of their mean size. Between gases, such shifts were within about 5% of those of PySCF with all electrons, though each metal had only two or three gases. No larger cell was tried, and no second code has repeated a film. Against hydroxyls' measured O 1s shifts in eight crystalline hydroxides and oxyhydroxides, r²SCAN's were 14% (0.16 eV) off on average, mostly too small, which passes our bar of 25%. LAK's and HSE06's were 12% off. In amorphous InGaZnO₄, ZnGa₂O₄ and ZnAl₂O₄, seven separations of O 1s from a metal's line, less the same in that metal's own oxide, were 92% (0.23 eV) off in r²SCAN, which misses that bar, though the sources themselves scatter by 0.1 to 0.3 eV. The shifts of metal–metal bonds in GaSe and InSe had the right sign and were 33% too small, but are too few for a test. No shift at a vacancy or a hydride was checked."], "members": [{"note": "Its form leaves a lasting rearrangement of the film.", "r²SCAN": 0.38, "HSE06": 0.38}, {"member": "cell 1, site 140, Ga 55 (5 O)", "note": "Its form leaves a lasting rearrangement of the film.", "r²SCAN": -0.15, "LAK": -0.1}, {"r²SCAN": 0.1, "HSE06": 0.1}, {"member": "cell 2, site 159, Ga 43 (4 O)", "note": "Its form leaves a lasting rearrangement of the film.", "LAK": 0.4, "HSE06": 0.44}, {"note": "Its form lies over another that a wider search found at its site."}, {"member": "cell 2, site 166, Ga 48 (5 O)", "LAK": 0.2}, {"member": "cell 3, site 88, Ga 68 (5 O)", "r²SCAN": 0.1, "LAK": 0.1, "HSE06": 0.1}, {"member": "cell 4, site 116, Ga 24 (5 O)", "LAK": 0.28}, {"member": "cell 5, site 87, Ga 48 (4 O)", "r²SCAN": 0.18, "HSE06": 0.18}, {"member": "cell 5, site 92, Ga 24 (5 O)", "r²SCAN": -0.03, "LAK": 0.01, "HSE06": -0.03}, {"member": "cell 6, site 160, Ga 65 (4 O)", "LAK": 0.59, "HSE06": 0.61}, {"member": "cell 6, site 169, Ga 37 (5 O)", "r²SCAN": 0.3, "LAK": 0.34, "HSE06": 0.32}, {"member": "cell 6, site 92, Ga 36 (4 O)", "note": "Its form leaves a lasting rearrangement of the film.", "r²SCAN": 0.02, "LAK": 0.0, "HSE06": 0.04}, {"member": "cell 7, site 105, Ga 46 (4 O)", "r²SCAN": 0.58, "LAK": 0.58, "HSE06": 0.63}, {"member": "cell 7, site 124, Ga 30 (4 O)", "note": "Its form leaves a lasting rearrangement of the film.", "LAK": 0.2}, {"HSE06": 0.15}, {"member": "cell 7, site 89, Ga 48 (4 O)", "note": "Its form lies over another that a wider search found at its site.", "r²SCAN": 0.35, "LAK": 0.37}, {"member": "cell 8, site 115, Ga 46 (4 O)"}, {"member": "cell 8, site 147, Ga 67 (4 O)", "r²SCAN": 0.63, "LAK": 0.65, "HSE06": 0.67}, {"member": "cell 8, site 72, Ga 68 (5 O)", "LAK": 0.25, "HSE06": 0.18}]}, {"quantity": "the In 3d shift of a metal with a share of the trapped electrons at charge −1 (with two electrons trapped on metals), with the hole, in eV", "methods_and_checks": ["Plane-wave PAW DFT in VASP 6.6.1, with the potentials In_d, Ga_d_GW, Zn, O and H, at 450 eV, in a periodic amorphous cell of about 72 metal atoms, made self-consistent at the one k-point (¼, ¼, ¼). Each run begins with a rough one in PBEsol, which in a charged cell gives a BRMIX warning, as it starts from neutral atoms. Every run is a single point at a structure that r²SCAN relaxed in our DFT code, in a cell that a learned potential had quenched. A defect's structure is a minimum from a search about one site. It needn't be the lowest there, nor its charge the stable one. The cell has one defect for about 100 O, and a uniform background cancels any charge. Its O are matched to the perfect film's by the least movement, which also names any vacant site, and a distance from the defect is from the nearest of that site and its H. r²SCAN and LAK are meta-GGAs, and HSE06 is a screened hybrid. A shift is a core electron's binding energy, as XPS sees it, less its element's mean in the perfect cell. An initial-state shift has no hole, and is that of the depth of r²SCAN's 1s level, for the metals too. A shift with the hole comes from the cost in total energy of taking an electron from one atom's O 1s, In 3d, Ga 2p or Zn 2p shell and out of the cell, while the valence electrons relax, without spin, and the atoms and the other core electrons are held. That cost less the 1s level's depth is set against its mean over eight O, or two atoms of that metal, drawn at random from the perfect cell, and the difference is added to the initial-state shift. A defect's cell is aligned with the perfect one on the levels of the half of the atoms that lie furthest from the defect. The atoms described are any hydroxyl's O, the nearest metal to any H on metal and, where electrons are trapped, the nearby metal or pair of metals whose spheres gain most s electrons in r²SCAN. Beside an H, those must also match the metals that hold the electrons in our DFT code. If that leaves no O or no metal, the most changed one is added, which is that within 4 Å whose 1s level the defect moves most, up or down. In, Ga and Zn count as bonded to O within 2.65, 2.35 and 2.5 Å, and to H within 2.45, 2.2 and 2.25, and H to O within 1.3. An initial-state shift can have the wrong sign beside a defect: in our first 450 or so defects, r²SCAN's hole added 0.4 to 1.0 eV at a hydroxyl, and took 0.3 to 1.0 eV from a metal with trapped electrons, 0.2 ± 0.1 from a hydride's metal and 0.1 ± 0.2 from an O beside a vacancy. Beside a charged defect that was alone, with no free carriers, the shifts would be roughly 0.2 eV higher for each positive charge and lower for each negative one, which can be 100% of them, and that isn't added. The few drawn atoms leave the zero of the shifts with a hole unsure by about 0.04 eV, or 8% of a shift of 0.5 eV. In five defects' cells, a cutoff of 600 eV or four k-points moved r²SCAN's shifts by at most 0.01 eV, or 2% of their mean size. Between gases, such shifts were within about 5% of those of PySCF with all electrons, though each metal had only two or three gases. No larger cell was tried, and no second code has repeated a film. Against hydroxyls' measured O 1s shifts in eight crystalline hydroxides and oxyhydroxides, r²SCAN's were 14% (0.16 eV) off on average, mostly too small, which passes our bar of 25%. LAK's and HSE06's were 12% off. In amorphous InGaZnO₄, ZnGa₂O₄ and ZnAl₂O₄, seven separations of O 1s from a metal's line, less the same in that metal's own oxide, were 92% (0.23 eV) off in r²SCAN, which misses that bar, though the sources themselves scatter by 0.1 to 0.3 eV. The shifts of metal–metal bonds in GaSe and InSe had the right sign and were 33% too small, but are too few for a test. No shift at a vacancy or a hydride was checked."], "members": [{"note": "Its form leaves a lasting rearrangement of the film. Its form is of a sort that in HSE06 is almost never as stable as charge +1, except in Ga-rich films with no In.", "HSE06": -0.49}, {"member": "cell 1, site 140, In 0 (4 O)", "note": "Its form lies over another that a wider search found at its site. Its form is of a sort that in HSE06 is almost never as stable as charge +1, except in Ga-rich films with no In.", "r²SCAN": -0.33, "HSE06": -0.35}, {"member": "cell 1, site 140, In 22 (4 O)", "note": "Its form lies over another that a wider search found at its site. Its form is of a sort that in HSE06 is almost never as stable as charge +1, except in Ga-rich films with no In.", "r²SCAN": -0.09, "LAK": -0.1}, {"note": "Its form leaves a lasting rearrangement of the film. Its form is of a sort that in HSE06 is almost never as stable as charge +1, except in Ga-rich films with no In.", "r²SCAN": -0.05, "LAK": -0.07, "HSE06": -0.07}, {"member": "cell 1, site 165, In 17 (5 O)", "note": "Its form leaves a lasting rearrangement of the film. Its form is of a sort that in HSE06 is almost never as stable as charge +1, except in Ga-rich films with no In.", "HSE06": -0.38}, {"member": "cell 1, site 165, In 20 (5 O)", "note": "Its form leaves a lasting rearrangement of the film. Its form is of a sort that in HSE06 is almost never as stable as charge +1, except in Ga-rich films with no In.", "r²SCAN": -0.32, "LAK": -0.28, "HSE06": -0.35}, {"note": "Its form leaves a lasting rearrangement of the film. Its form is of a sort that in HSE06 is almost never as stable as charge +1, except in Ga-rich films with no In.", "r²SCAN": -0.72, "LAK": -0.76, "HSE06": -0.81}, {"member": "cell 2, site 159, In 20 (4 O)", "note": "Its form is shallow in r²SCAN, and may ionise in a larger cell. Its form leaves a lasting rearrangement of the film. Its form is of a sort that in HSE06 is almost never as stable as charge +1, except in Ga-rich films with no In.", "r²SCAN": -0.95, "LAK": -0.97, "HSE06": -1.07}, {"member": "cell 2, site 159, In 23 (4 O)", "note": "Its form is shallow in r²SCAN, and may ionise in a larger cell. Its form leaves a lasting rearrangement of the film. Its form is of a sort that in HSE06 is almost never as stable as charge +1, except in Ga-rich films with no In.", "LAK": -0.28}, {"note": "Its form is of a sort that in HSE06 is almost never as stable as charge +1, except in Ga-rich films with no In.", "r²SCAN": 0.3, "LAK": 0.32, "HSE06": 0.29}, {"member": "cell 2, site 166, In 0 (5 O)", "note": "Its form is shallow in r²SCAN, and may ionise in a larger cell. Its form is of a sort that in HSE06 is almost never as stable as charge +1, except in Ga-rich films with no In.", "r²SCAN": -0.91, "LAK": -0.99, "HSE06": -1.04}, {"member": "cell 2, site 166, In 12 (4 O)", "note": "Its form is shallow in r²SCAN, and may ionise in a larger cell. Its form is of a sort that in HSE06 is almost never as stable as charge +1, except in Ga-rich films with no In.", "r²SCAN": -0.81, "HSE06": -0.9}, {"member": "cell 3, site 121, In 14 (4 O)", "note": "Its form is of a sort that in HSE06 is almost never as stable as charge +1, except in Ga-rich films with no In.", "r²SCAN": -0.65, "LAK": -0.68, "HSE06": -0.7}, {"member": "cell 3, site 121, In 16 (5 O)", "note": "Its form is of a sort that in HSE06 is almost never as stable as charge +1, except in Ga-rich films with no In.", "r²SCAN": -0.28, "LAK": -0.32, "HSE06": -0.33}, {"note": "Its form leaves a lasting rearrangement of the film. Its form is of a sort that in HSE06 is almost never as stable as charge +1, except in Ga-rich films with no In.", "r²SCAN": -0.4, "HSE06": -0.46}, {"member": "cell 3, site 88, In 14 (4 O)", "note": "Its form leaves a lasting rearrangement of the film. Its form is of a sort that in HSE06 is almost never as stable as charge +1, except in Ga-rich films with no In.", "r²SCAN": -0.4, "HSE06": -0.44}, {"member": "cell 3, site 88, In 16 (5 O)", "note": "Its form leaves a lasting rearrangement of the film. Its form is of a sort that in HSE06 is almost never as stable as charge +1, except in Ga-rich films with no In.", "HSE06": -0.26}, {"member": "cell 3, site 99, In 12 (4 O)", "note": "Its form leaves a lasting rearrangement of the film. Its form is of a sort that in HSE06 is almost never as stable as charge +1, except in Ga-rich films with no In.", "r²SCAN": -0.31, "LAK": -0.33, "HSE06": -0.35}, {"member": "cell 3, site 99, In 19 (6 O)", "note": "Its form leaves a lasting rearrangement of the film. Its form is of a sort that in HSE06 is almost never as stable as charge +1, except in Ga-rich films with no In."}, {"member": "cell 4, site 100, In 8 (4 O)", "note": "Its form leaves a lasting rearrangement of the film. Its form is of a sort that in HSE06 is almost never as stable as charge +1, except in Ga-rich films with no In.", "r²SCAN": -0.25, "HSE06": -0.28}, {"member": "cell 4, site 116, In 19 (4 O)", "note": "Its form leaves a lasting rearrangement of the film. Its form lies over another that a wider search found at its site. Its form is of a sort that in HSE06 is almost never as stable as charge +1, except in Ga-rich films with no In.", "r²SCAN": -0.52, "LAK": -0.5, "HSE06": -0.59}, {"member": "cell 4, site 116, In 6 (4 O)", "note": "Its form leaves a lasting rearrangement of the film. Its form lies over another that a wider search found at its site. Its form is of a sort that in HSE06 is almost never as stable as charge +1, except in Ga-rich films with no In.", "LAK": -0.6, "HSE06": -0.62}, {"note": "Its form is of a sort that in HSE06 is almost never as stable as charge +1, except in Ga-rich films with no In.", "r²SCAN": -0.05, "LAK": -0.07, "HSE06": -0.06}, {"note": "Its form is of a sort that in HSE06 is almost never as stable as charge +1, except in Ga-rich films with no In.", "r²SCAN": -0.45, "HSE06": -0.52}, {"member": "cell 4, site 93, In 4 (4 O)", "note": "Its form leaves a lasting rearrangement of the film. Its form lies over another that a wider search found at its site. Its form is of a sort that in HSE06 is almost never as stable as charge +1, except in Ga-rich films with no In.", "LAK": -0.29, "HSE06": -0.3}, {"member": "cell 4, site 93, from a search of the whole cell, In 19 (4 O)", "note": "Its form leaves a lasting rearrangement of the film. Its form is of a sort that in HSE06 is almost never as stable as charge +1, except in Ga-rich films with no In.", "r²SCAN": -0.34, "LAK": -0.33}, {"member": "cell 4, site 93, from a search of the whole cell, In 6 (4 O)", "note": "Its form leaves a lasting rearrangement of the film. Its form is of a sort that in HSE06 is almost never as stable as charge +1, except in Ga-rich films with no In.", "LAK": -0.31, "HSE06": -0.3}, {"member": "cell 5, site 80, In 17 (5 O)", "note": "Its form leaves a lasting rearrangement of the film. Its form is of a sort that in HSE06 is almost never as stable as charge +1, except in Ga-rich films with no In."}, {"member": "cell 5, site 80, In 5 (4 O)", "note": "Its form leaves a lasting rearrangement of the film. Its form is of a sort that in HSE06 is almost never as stable as charge +1, except in Ga-rich films with no In.", "r²SCAN": -0.29, "LAK": -0.32, "HSE06": -0.33}, {"member": "cell 5, site 87, In 12 (4 O)", "note": "Its form is of a sort that in HSE06 is almost never as stable as charge +1, except in Ga-rich films with no In.", "LAK": -0.6, "HSE06": -0.63}, {"member": "cell 5, site 87, In 19 (4 O)", "note": "Its form is of a sort that in HSE06 is almost never as stable as charge +1, except in Ga-rich films with no In.", "r²SCAN": -0.38, "LAK": -0.38}, {"member": "cell 5, site 92, In 22 (5 O)", "note": "Its form leaves a lasting rearrangement of the film. Its form is of a sort that in HSE06 is almost never as stable as charge +1, except in Ga-rich films with no In.", "r²SCAN": -0.37, "LAK": -0.35, "HSE06": -0.44}, {"note": "Its form is of a sort that in HSE06 is almost never as stable as charge +1, except in Ga-rich films with no In.", "r²SCAN": -0.71, "LAK": -0.77, "HSE06": -0.8}, {"member": "cell 6, site 169, In 0 (4 O)", "note": "Its form is shallow in r²SCAN, and may ionise in a larger cell. Its form is of a sort that in HSE06 is almost never as stable as charge +1, except in Ga-rich films with no In.", "r²SCAN": -0.81, "HSE06": -0.9}, {"member": "cell 7, site 105, In 8 (5 O)", "note": "Its form leaves a lasting rearrangement of the film. Its form is of a sort that in HSE06 is almost never as stable as charge +1, except in Ga-rich films with no In.", "r²SCAN": -0.44, "LAK": -0.46, "HSE06": -0.49}, {"member": "cell 7, site 124, In 14 (3 O)", "note": "Its form is shallow in r²SCAN, and may ionise in a larger cell. Its form is of a sort that in HSE06 is almost never as stable as charge +1, except in Ga-rich films with no In.", "r²SCAN": -0.69, "LAK": -0.68, "HSE06": -0.77}, {"member": "cell 7, site 89, In 1 (3 O)", "note": "Its form is of a sort that in HSE06 is almost never as stable as charge +1, except in Ga-rich films with no In."}, {"member": "cell 8, site 115, In 15 (4 O)", "note": "Its form leaves a lasting rearrangement of the film. Its form is of a sort that in HSE06 is almost never as stable as charge +1, except in Ga-rich films with no In. Its form relaxes to another structure in HSE06.", "r²SCAN": -0.38, "LAK": -0.4, "HSE06": -0.42}, {"member": "cell 8, site 147, In 15 (3 O)", "note": "Its form leaves a lasting rearrangement of the film. Its form lies over another that a wider search found at its site. Its form is of a sort that in HSE06 is almost never as stable as charge +1, except in Ga-rich films with no In."}, {"member": "cell 8, site 95, In 16 (4 O)", "note": "Its form leaves a lasting rearrangement of the film. Its form lies over another that a wider search found at its site. Its form is of a sort that in HSE06 is almost never as stable as charge +1, except in Ga-rich films with no In.", "LAK": -0.46}]}, {"quantity": "the O 1s shift of the most changed O within 4 Å at charge −1, with the hole, in eV", "methods_and_checks": ["Plane-wave PAW DFT in VASP 6.6.1, with the potentials In_d, Ga_d_GW, Zn, O and H, at 450 eV, in a periodic amorphous cell of about 72 metal atoms, made self-consistent at the one k-point (¼, ¼, ¼). Each run begins with a rough one in PBEsol, which in a charged cell gives a BRMIX warning, as it starts from neutral atoms. Every run is a single point at a structure that r²SCAN relaxed in our DFT code, in a cell that a learned potential had quenched. A defect's structure is a minimum from a search about one site. It needn't be the lowest there, nor its charge the stable one. The cell has one defect for about 100 O, and a uniform background cancels any charge. Its O are matched to the perfect film's by the least movement, which also names any vacant site, and a distance from the defect is from the nearest of that site and its H. r²SCAN and LAK are meta-GGAs, and HSE06 is a screened hybrid. A shift is a core electron's binding energy, as XPS sees it, less its element's mean in the perfect cell. An initial-state shift has no hole, and is that of the depth of r²SCAN's 1s level, for the metals too. A shift with the hole comes from the cost in total energy of taking an electron from one atom's O 1s, In 3d, Ga 2p or Zn 2p shell and out of the cell, while the valence electrons relax, without spin, and the atoms and the other core electrons are held. That cost less the 1s level's depth is set against its mean over eight O, or two atoms of that metal, drawn at random from the perfect cell, and the difference is added to the initial-state shift. A defect's cell is aligned with the perfect one on the levels of the half of the atoms that lie furthest from the defect. The atoms described are any hydroxyl's O, the nearest metal to any H on metal and, where electrons are trapped, the nearby metal or pair of metals whose spheres gain most s electrons in r²SCAN. Beside an H, those must also match the metals that hold the electrons in our DFT code. If that leaves no O or no metal, the most changed one is added, which is that within 4 Å whose 1s level the defect moves most, up or down. In, Ga and Zn count as bonded to O within 2.65, 2.35 and 2.5 Å, and to H within 2.45, 2.2 and 2.25, and H to O within 1.3. An initial-state shift can have the wrong sign beside a defect: in our first 450 or so defects, r²SCAN's hole added 0.4 to 1.0 eV at a hydroxyl, and took 0.3 to 1.0 eV from a metal with trapped electrons, 0.2 ± 0.1 from a hydride's metal and 0.1 ± 0.2 from an O beside a vacancy. Beside a charged defect that was alone, with no free carriers, the shifts would be roughly 0.2 eV higher for each positive charge and lower for each negative one, which can be 100% of them, and that isn't added. The few drawn atoms leave the zero of the shifts with a hole unsure by about 0.04 eV, or 8% of a shift of 0.5 eV. In five defects' cells, a cutoff of 600 eV or four k-points moved r²SCAN's shifts by at most 0.01 eV, or 2% of their mean size. Between gases, such shifts were within about 5% of those of PySCF with all electrons, though each metal had only two or three gases. No larger cell was tried, and no second code has repeated a film. Against hydroxyls' measured O 1s shifts in eight crystalline hydroxides and oxyhydroxides, r²SCAN's were 14% (0.16 eV) off on average, mostly too small, which passes our bar of 25%. LAK's and HSE06's were 12% off. In amorphous InGaZnO₄, ZnGa₂O₄ and ZnAl₂O₄, seven separations of O 1s from a metal's line, less the same in that metal's own oxide, were 92% (0.23 eV) off in r²SCAN, which misses that bar, though the sources themselves scatter by 0.1 to 0.3 eV. The shifts of metal–metal bonds in GaSe and InSe had the right sign and were 33% too small, but are too few for a test. No shift at a vacancy or a hydride was checked."], "members": [{"note": "Its form is of a sort that usually isn't the lowest at this charge.", "r²SCAN": -0.01, "LAK": -0.03, "HSE06": -0.01}, {"member": "cell 1, site 140, O 172 (In2Ga2)", "note": "Its form is of a sort that usually isn't the lowest at this charge.", "r²SCAN": 0.5, "LAK": 0.48, "HSE06": 0.5}, {"note": "Its form is of a sort that usually isn't the lowest at this charge.", "r²SCAN": -1.3, "LAK": -1.33, "HSE06": -1.35}, {"member": "cell 1, site 165, O 156 (InGa2)", "note": "Its form leaves a lasting rearrangement of the film. Its form is of a sort that usually isn't the lowest at this charge.", "LAK": -0.49, "HSE06": -0.49}, {"note": "Its form is of a sort that usually isn't the lowest at this charge.", "r²SCAN": -0.28, "LAK": -0.26, "HSE06": -0.29}, {"member": "cell 2, site 159, O 159 (In4)", "note": "Its form leaves a lasting rearrangement of the film. Its form is of a sort that usually isn't the lowest at this charge.", "r²SCAN": -0.97, "LAK": -0.98, "HSE06": -0.98}, {"note": "Its form is of a sort that usually isn't the lowest at this charge.", "r²SCAN": -0.55, "LAK": -0.55}, {"member": "cell 2, site 166, O 82 (In2Ga)", "note": "Its form is of a sort that usually isn't the lowest at this charge.", "r²SCAN": -0.35, "LAK": -0.35, "HSE06": -0.33}, {"member": "cell 3, site 121, O 165 (Ga3)", "note": "Its form is of a sort that usually isn't the lowest at this charge.", "r²SCAN": 0.44, "HSE06": 0.45}, {"member": "cell 3, site 88, O 165 (Ga3)", "note": "Its form lies over another that a wider search found at its site. Its form is of a sort that usually isn't the lowest at this charge.", "LAK": 0.45}, {"member": "cell 3, site 88, from a later search, O 117 (InGa2)", "note": "Its form is of a sort that usually isn't the lowest at this charge.", "r²SCAN": -0.86, "HSE06": -0.88}, {"member": "cell 3, site 99, O 140 (InGa2)", "note": "Its form is of a sort that usually isn't the lowest at this charge.", "r²SCAN": -0.4, "LAK": -0.4, "HSE06": -0.4}, {"member": "cell 4, site 100, O 138 (InGa2)", "note": "Its form is of a sort that usually isn't the lowest at this charge.", "r²SCAN": 0.32, "LAK": 0.32, "HSE06": 0.32}, {"member": "cell 4, site 116, O 158 (In2Ga)", "note": "Its form leaves a lasting rearrangement of the film. Its form is of a sort that usually isn't the lowest at this charge.", "r²SCAN": -0.32, "LAK": -0.31, "HSE06": -0.33}, {"note": "Its form is of a sort that usually isn't the lowest at this charge.", "LAK": -0.31, "HSE06": -0.29}, {"member": "cell 4, site 93, O 113 (In3Ga)", "note": "Its form leaves a lasting rearrangement of the film. Its form is of a sort that usually isn't the lowest at this charge.", "r²SCAN": 0.03, "LAK": 0.02, "HSE06": 0.04}, {"member": "cell 5, site 73, O 138 (InGa2)", "note": "Its form is of a sort that usually isn't the lowest at this charge.", "HSE06": -0.48}, {"member": "cell 5, site 80, O 153 (In2Ga)", "note": "Its form leaves a lasting rearrangement of the film. Its form is of a sort that usually isn't the lowest at this charge.", "r²SCAN": 0.0, "LAK": -0.02, "HSE06": 0.01}, {"member": "cell 5, site 87, O 72 (InGa2)", "note": "Its form is of a sort that usually isn't the lowest at this charge.", "r²SCAN": 0.16, "HSE06": 0.15}, {"note": "Its form leaves a lasting rearrangement of the film. Its form is of a sort that usually isn't the lowest at this charge."}, {"note": "Its form is of a sort that usually isn't the lowest at this charge.", "r²SCAN": -1.21, "LAK": -1.23, "HSE06": -1.24}, {"member": "cell 6, site 160, O 132 (In2Ga2)", "note": "Its form is of a sort that usually isn't the lowest at this charge.", "r²SCAN": -0.98, "LAK": -1.02, "HSE06": -1.01}, {"member": "cell 6, site 169, O 150 (InGa2)", "note": "Its form is of a sort that usually isn't the lowest at this charge.", "HSE06": -0.15}, {"member": "cell 6, site 92, O 119 (InGa2)", "note": "Its form is of a sort that usually isn't the lowest at this charge."}, {"member": "cell 7, site 105, O 161 (InGa3)", "note": "Its form leaves a lasting rearrangement of the film. Its form is of a sort that usually isn't the lowest at this charge.", "r²SCAN": 0.79, "LAK": 0.8, "HSE06": 0.79}, {"member": "cell 7, site 124, O 82 (In3Ga)", "note": "Its form is of a sort that usually isn't the lowest at this charge.", "r²SCAN": -0.87, "LAK": -0.92, "HSE06": -0.88}, {"note": "Its form is of a sort that usually isn't the lowest at this charge.", "HSE06": -0.58}, {"member": "cell 7, site 89, O 73 (In2Ga)", "note": "Its form is of a sort that usually isn't the lowest at this charge.", "r²SCAN": -0.55, "HSE06": -0.55}, {"member": "cell 8, site 115, O 134 (In2Ga2)", "note": "Its form leaves a lasting rearrangement of the film. Its form is of a sort that usually isn't the lowest at this charge.", "r²SCAN": -0.67, "LAK": -0.71, "HSE06": -0.7}, {"member": "cell 8, site 147, O 169 (InGa2)", "note": "Its form leaves a lasting rearrangement of the film. Its form is of a sort that usually isn't the lowest at this charge.", "r²SCAN": -0.3, "LAK": -0.32, "HSE06": -0.31}, {"member": "cell 8, site 72, O 160 (InGa3)", "note": "Its form is of a sort that usually isn't the lowest at this charge.", "r²SCAN": -0.89}, {"member": "cell 8, site 95, O 95 (In2Ga)", "note": "Its form is of a sort that usually isn't the lowest at this charge.", "r²SCAN": -0.74, "LAK": -0.75, "HSE06": -0.78}]}, {"quantity": "the O 1s shift of a hydroxyl's O at charge −1 (with two electrons trapped on metals), with the hole, in eV", "methods_and_checks": ["Plane-wave PAW DFT in VASP 6.6.1, with the potentials In_d, Ga_d_GW, Zn, O and H, at 450 eV, in a periodic amorphous cell of about 72 metal atoms, made self-consistent at the one k-point (¼, ¼, ¼). Each run begins with a rough one in PBEsol, which in a charged cell gives a BRMIX warning, as it starts from neutral atoms. Every run is a single point at a structure that r²SCAN relaxed in our DFT code, in a cell that a learned potential had quenched. A defect's structure is a minimum from a search about one site. It needn't be the lowest there, nor its charge the stable one. The cell has one defect for about 100 O, and a uniform background cancels any charge. Its O are matched to the perfect film's by the least movement, which also names any vacant site, and a distance from the defect is from the nearest of that site and its H. r²SCAN and LAK are meta-GGAs, and HSE06 is a screened hybrid. A shift is a core electron's binding energy, as XPS sees it, less its element's mean in the perfect cell. An initial-state shift has no hole, and is that of the depth of r²SCAN's 1s level, for the metals too. A shift with the hole comes from the cost in total energy of taking an electron from one atom's O 1s, In 3d, Ga 2p or Zn 2p shell and out of the cell, while the valence electrons relax, without spin, and the atoms and the other core electrons are held. That cost less the 1s level's depth is set against its mean over eight O, or two atoms of that metal, drawn at random from the perfect cell, and the difference is added to the initial-state shift. A defect's cell is aligned with the perfect one on the levels of the half of the atoms that lie furthest from the defect. The atoms described are any hydroxyl's O, the nearest metal to any H on metal and, where electrons are trapped, the nearby metal or pair of metals whose spheres gain most s electrons in r²SCAN. Beside an H, those must also match the metals that hold the electrons in our DFT code. If that leaves no O or no metal, the most changed one is added, which is that within 4 Å whose 1s level the defect moves most, up or down. In, Ga and Zn count as bonded to O within 2.65, 2.35 and 2.5 Å, and to H within 2.45, 2.2 and 2.25, and H to O within 1.3. An initial-state shift can have the wrong sign beside a defect: in our first 450 or so defects, r²SCAN's hole added 0.4 to 1.0 eV at a hydroxyl, and took 0.3 to 1.0 eV from a metal with trapped electrons, 0.2 ± 0.1 from a hydride's metal and 0.1 ± 0.2 from an O beside a vacancy. Beside a charged defect that was alone, with no free carriers, the shifts would be roughly 0.2 eV higher for each positive charge and lower for each negative one, which can be 100% of them, and that isn't added. The few drawn atoms leave the zero of the shifts with a hole unsure by about 0.04 eV, or 8% of a shift of 0.5 eV. In five defects' cells, a cutoff of 600 eV or four k-points moved r²SCAN's shifts by at most 0.01 eV, or 2% of their mean size. Between gases, such shifts were within about 5% of those of PySCF with all electrons, though each metal had only two or three gases. No larger cell was tried, and no second code has repeated a film. Against hydroxyls' measured O 1s shifts in eight crystalline hydroxides and oxyhydroxides, r²SCAN's were 14% (0.16 eV) off on average, mostly too small, which passes our bar of 25%. LAK's and HSE06's were 12% off. In amorphous InGaZnO₄, ZnGa₂O₄ and ZnAl₂O₄, seven separations of O 1s from a metal's line, less the same in that metal's own oxide, were 92% (0.23 eV) off in r²SCAN, which misses that bar, though the sources themselves scatter by 0.1 to 0.3 eV. The shifts of metal–metal bonds in GaSe and InSe had the right sign and were 33% too small, but are too few for a test. No shift at a vacancy or a hydride was checked."], "members": [{"note": "Its form leaves a lasting rearrangement of the film. Its form is of a sort that in HSE06 is almost never as stable as charge +1, except in Ga-rich films with no In.", "r²SCAN": 0.59, "LAK": 0.71, "HSE06": 0.55}, {"member": "cell 1, site 140, O 130 (InGa2)", "note": "Its form lies over another that a wider search found at its site. Its form is of a sort that in HSE06 is almost never as stable as charge +1, except in Ga-rich films with no In.", "r²SCAN": 1.68, "LAK": 1.79, "HSE06": 1.66}, {"note": "Its form leaves a lasting rearrangement of the film. Its form is of a sort that in HSE06 is almost never as stable as charge +1, except in Ga-rich films with no In.", "HSE06": 0.8}, {"member": "cell 1, site 165, O 142 (In2)", "note": "Its form leaves a lasting rearrangement of the film. Its form is of a sort that in HSE06 is almost never as stable as charge +1, except in Ga-rich films with no In.", "LAK": 0.49}, {"note": "Its form leaves a lasting rearrangement of the film. Its form is of a sort that in HSE06 is almost never as stable as charge +1, except in Ga-rich films with no In.", "r²SCAN": 0.4, "LAK": 0.54, "HSE06": 0.4}, {"member": "cell 2, site 159, O 159 (In3)", "note": "Its form is shallow in r²SCAN, and may ionise in a larger cell. Its form leaves a lasting rearrangement of the film. Its form is of a sort that in HSE06 is almost never as stable as charge +1, except in Ga-rich films with no In.", "r²SCAN": 0.92, "LAK": 1.01, "HSE06": 0.89}, {"note": "Its form is of a sort that in HSE06 is almost never as stable as charge +1, except in Ga-rich films with no In.", "LAK": 0.3, "HSE06": 0.19}, {"member": "cell 2, site 166, O 118 (InGa)", "note": "Its form is shallow in r²SCAN, and may ionise in a larger cell. Its form is of a sort that in HSE06 is almost never as stable as charge +1, except in Ga-rich films with no In.", "r²SCAN": 1.15, "LAK": 1.28, "HSE06": 1.14}, {"member": "cell 3, site 121, O 160 (InGa)", "note": "Its form is of a sort that in HSE06 is almost never as stable as charge +1, except in Ga-rich films with no In.", "r²SCAN": 0.67, "LAK": 0.78, "HSE06": 0.65}, {"note": "Its form leaves a lasting rearrangement of the film. Its form is of a sort that in HSE06 is almost never as stable as charge +1, except in Ga-rich films with no In.", "r²SCAN": 0.9, "LAK": 1.02, "HSE06": 0.88}, {"member": "cell 3, site 88, O 160 (InGa2)", "note": "Its form leaves a lasting rearrangement of the film. Its form is of a sort that in HSE06 is almost never as stable as charge +1, except in Ga-rich films with no In.", "r²SCAN": 0.61, "LAK": 0.71, "HSE06": 0.59}, {"member": "cell 3, site 99, O 92 (InGa)", "note": "Its form leaves a lasting rearrangement of the film. Its form is of a sort that in HSE06 is almost never as stable as charge +1, except in Ga-rich films with no In.", "r²SCAN": 1.05, "LAK": 1.16, "HSE06": 1.05}, {"member": "cell 4, site 100, O 174 (InGa2)", "note": "Its form leaves a lasting rearrangement of the film. Its form is of a sort that in HSE06 is almost never as stable as charge +1, except in Ga-rich films with no In.", "r²SCAN": 0.46, "HSE06": 0.42}, {"member": "cell 4, site 116, O 95 (InGa2)", "note": "Its form leaves a lasting rearrangement of the film. Its form lies over another that a wider search found at its site. Its form is of a sort that in HSE06 is almost never as stable as charge +1, except in Ga-rich films with no In.", "r²SCAN": 2.13, "LAK": 2.26, "HSE06": 2.16}, {"note": "Its form is of a sort that in HSE06 is almost never as stable as charge +1, except in Ga-rich films with no In.", "r²SCAN": 0.8, "LAK": 0.89, "HSE06": 0.76}, {"member": "cell 4, site 93, O 146 (Ga2)", "note": "Its form leaves a lasting rearrangement of the film. Its form lies over another that a wider search found at its site. Its form is of a sort that in HSE06 is almost never as stable as charge +1, except in Ga-rich films with no In.", "r²SCAN": 1.18, "LAK": 1.26, "HSE06": 1.16}, {"member": "cell 4, site 93, from a search of the whole cell, O 106 (Ga2)", "note": "Its form leaves a lasting rearrangement of the film. Its form is of a sort that in HSE06 is almost never as stable as charge +1, except in Ga-rich films with no In.", "r²SCAN": 1.52, "HSE06": 1.51}, {"member": "cell 5, site 73, O 138 (In2Ga)", "note": "Its form leaves a lasting rearrangement of the film. Its form is of a sort that in HSE06 is almost never as stable as charge +1, except in Ga-rich films with no In.", "r²SCAN": 1.56, "LAK": 1.66, "HSE06": 1.57}, {"member": "cell 5, site 80, O 137 (In2Ga)", "note": "Its form leaves a lasting rearrangement of the film. Its form is of a sort that in HSE06 is almost never as stable as charge +1, except in Ga-rich films with no In.", "r²SCAN": 0.76, "LAK": 0.86, "HSE06": 0.74}, {"member": "cell 5, site 87, O 165 (InGa)", "note": "Its form is of a sort that in HSE06 is almost never as stable as charge +1, except in Ga-rich films with no In.", "r²SCAN": 0.94, "LAK": 1.02, "HSE06": 0.91}, {"note": "Its form leaves a lasting rearrangement of the film. Its form is of a sort that in HSE06 is almost never as stable as charge +1, except in Ga-rich films with no In.", "LAK": 0.48, "HSE06": 0.33}, {"note": "Its form is of a sort that in HSE06 is almost never as stable as charge +1, except in Ga-rich films with no In.", "r²SCAN": 0.75, "HSE06": 0.74}, {"note": "Its form lies over another that a wider search found at its site. Its form is of a sort that in HSE06 is almost never as stable as charge +1, except in Ga-rich films with no In.", "r²SCAN": 1.04, "LAK": 1.16, "HSE06": 1.02}, {"member": "cell 6, site 169, O 159 (Ga2)", "note": "Its form is shallow in r²SCAN, and may ionise in a larger cell. Its form is of a sort that in HSE06 is almost never as stable as charge +1, except in Ga-rich films with no In.", "HSE06": 0.51}, {"member": "cell 6, site 92, O 92 (InGa2)", "note": "Its form is of a sort that in HSE06 is almost never as stable as charge +1, except in Ga-rich films with no In.", "r²SCAN": 0.3, "LAK": 0.35, "HSE06": 0.25}, {"member": "cell 7, site 105, O 74 (InGa)", "note": "Its form leaves a lasting rearrangement of the film. Its form is of a sort that in HSE06 is almost never as stable as charge +1, except in Ga-rich films with no In.", "r²SCAN": 0.66, "LAK": 0.76}, {"member": "cell 7, site 124, O 172 (InGa2)", "note": "Its form is shallow in r²SCAN, and may ionise in a larger cell. Its form is of a sort that in HSE06 is almost never as stable as charge +1, except in Ga-rich films with no In.", "r²SCAN": 1.52, "LAK": 1.61, "HSE06": 1.48}, {"note": "Its form leaves a lasting rearrangement of the film. Its form is of a sort that in HSE06 is almost never as stable as charge +1, except in Ga-rich films with no In.", "r²SCAN": 0.53, "LAK": 0.59, "HSE06": 0.5}, {"member": "cell 7, site 89, O 89 (Ga2)", "note": "Its form is of a sort that in HSE06 is almost never as stable as charge +1, except in Ga-rich films with no In.", "r²SCAN": 1.31, "LAK": 1.43, "HSE06": 1.32}, {"member": "cell 8, site 115, O 106 (In2Ga)", "note": "Its form leaves a lasting rearrangement of the film. Its form is of a sort that in HSE06 is almost never as stable as charge +1, except in Ga-rich films with no In. Its form relaxes to another structure in HSE06.", "r²SCAN": 0.75, "LAK": 0.84, "HSE06": 0.72}, {"member": "cell 8, site 147, O 106 (Ga2)", "note": "Its form leaves a lasting rearrangement of the film. Its form lies over another that a wider search found at its site. Its form is of a sort that in HSE06 is almost never as stable as charge +1, except in Ga-rich films with no In.", "r²SCAN": 0.8, "LAK": 0.89, "HSE06": 0.79}, {"member": "cell 8, site 72, O 168 (InGa)", "note": "Its form leaves a lasting rearrangement of the film. Its form is of a sort that in HSE06 is almost never as stable as charge +1, except in Ga-rich films with no In.", "r²SCAN": 0.81, "LAK": 0.94, "HSE06": 0.81}, {"member": "cell 8, site 95, O 95 (InGa)", "note": "Its form leaves a lasting rearrangement of the film. Its form lies over another that a wider search found at its site. Its form is of a sort that in HSE06 is almost never as stable as charge +1, except in Ga-rich films with no In.", "r²SCAN": 1.19, "LAK": 1.33, "HSE06": 1.18}]}, {"quantity": "the O 1s shift of a hydroxyl's O at charge +1, with the hole, in eV", "methods_and_checks": ["Plane-wave PAW DFT in VASP 6.6.1, with the potentials In_d, Ga_d_GW, Zn, O and H, at 450 eV, in a periodic amorphous cell of about 72 metal atoms, made self-consistent at the one k-point (¼, ¼, ¼). Each run begins with a rough one in PBEsol, which in a charged cell gives a BRMIX warning, as it starts from neutral atoms. Every run is a single point at a structure that r²SCAN relaxed in our DFT code, in a cell that a learned potential had quenched. A defect's structure is a minimum from a search about one site. It needn't be the lowest there, nor its charge the stable one. The cell has one defect for about 100 O, and a uniform background cancels any charge. Its O are matched to the perfect film's by the least movement, which also names any vacant site, and a distance from the defect is from the nearest of that site and its H. r²SCAN and LAK are meta-GGAs, and HSE06 is a screened hybrid. A shift is a core electron's binding energy, as XPS sees it, less its element's mean in the perfect cell. An initial-state shift has no hole, and is that of the depth of r²SCAN's 1s level, for the metals too. A shift with the hole comes from the cost in total energy of taking an electron from one atom's O 1s, In 3d, Ga 2p or Zn 2p shell and out of the cell, while the valence electrons relax, without spin, and the atoms and the other core electrons are held. That cost less the 1s level's depth is set against its mean over eight O, or two atoms of that metal, drawn at random from the perfect cell, and the difference is added to the initial-state shift. A defect's cell is aligned with the perfect one on the levels of the half of the atoms that lie furthest from the defect. The atoms described are any hydroxyl's O, the nearest metal to any H on metal and, where electrons are trapped, the nearby metal or pair of metals whose spheres gain most s electrons in r²SCAN. Beside an H, those must also match the metals that hold the electrons in our DFT code. If that leaves no O or no metal, the most changed one is added, which is that within 4 Å whose 1s level the defect moves most, up or down. In, Ga and Zn count as bonded to O within 2.65, 2.35 and 2.5 Å, and to H within 2.45, 2.2 and 2.25, and H to O within 1.3. An initial-state shift can have the wrong sign beside a defect: in our first 450 or so defects, r²SCAN's hole added 0.4 to 1.0 eV at a hydroxyl, and took 0.3 to 1.0 eV from a metal with trapped electrons, 0.2 ± 0.1 from a hydride's metal and 0.1 ± 0.2 from an O beside a vacancy. Beside a charged defect that was alone, with no free carriers, the shifts would be roughly 0.2 eV higher for each positive charge and lower for each negative one, which can be 100% of them, and that isn't added. The few drawn atoms leave the zero of the shifts with a hole unsure by about 0.04 eV, or 8% of a shift of 0.5 eV. In five defects' cells, a cutoff of 600 eV or four k-points moved r²SCAN's shifts by at most 0.01 eV, or 2% of their mean size. Between gases, such shifts were within about 5% of those of PySCF with all electrons, though each metal had only two or three gases. No larger cell was tried, and no second code has repeated a film. Against hydroxyls' measured O 1s shifts in eight crystalline hydroxides and oxyhydroxides, r²SCAN's were 14% (0.16 eV) off on average, mostly too small, which passes our bar of 25%. LAK's and HSE06's were 12% off. In amorphous InGaZnO₄, ZnGa₂O₄ and ZnAl₂O₄, seven separations of O 1s from a metal's line, less the same in that metal's own oxide, were 92% (0.23 eV) off in r²SCAN, which misses that bar, though the sources themselves scatter by 0.1 to 0.3 eV. The shifts of metal–metal bonds in GaSe and InSe had the right sign and were 33% too small, but are too few for a test. No shift at a vacancy or a hydride was checked."], "members": [{"note": "Its form leaves a lasting rearrangement of the film.", "r²SCAN": 1.12, "LAK": 1.26, "HSE06": 1.12}, {"member": "cell 1, site 140, O 78 (Ga2)", "note": "Its form leaves a lasting rearrangement of the film.", "r²SCAN": 0.98, "LAK": 1.1, "HSE06": 0.96}, {"member": "cell 1, site 165, O 141 (InGa)", "r²SCAN": 0.61, "LAK": 0.72, "HSE06": 0.6}, {"r²SCAN": 0.61, "LAK": 0.76, "HSE06": 0.61}, {"member": "cell 2, site 159, O 159 (In3)", "note": "Its form leaves a lasting rearrangement of the film.", "r²SCAN": 1.09, "LAK": 1.22, "HSE06": 1.12}, {"note": "Its form lies over another that a wider search found at its site."}, {"member": "cell 2, site 166, O 113 (Ga2)", "r²SCAN": 1.61, "LAK": 1.72, "HSE06": 1.61}, {"member": "cell 3, site 121, O 94 (In2Ga)", "note": "Its form lies over another that a wider search found at its site.", "r²SCAN": 1.67, "LAK": 1.81, "HSE06": 1.71}, {"r²SCAN": 0.88, "LAK": 1.0, "HSE06": 0.87}, {"member": "cell 3, site 88, O 125 (InGa2)", "r²SCAN": 0.99, "LAK": 1.09, "HSE06": 0.99}, {"member": "cell 3, site 99, O 75 (InGa)"}, {"note": "Its form leaves a lasting rearrangement of the film.", "r²SCAN": 1.6, "LAK": 1.7}, {"member": "cell 4, site 116, O 168 (InGa)", "r²SCAN": 1.74, "LAK": 1.89}, {"note": "Its form leaves a lasting rearrangement of the film. Its form lies over another that a wider search found at its site."}, {"member": "cell 4, site 93, O 146 (InGa)", "note": "Its form leaves a lasting rearrangement of the film.", "r²SCAN": 1.56, "LAK": 1.67, "HSE06": 1.57}, {"member": "cell 5, site 73, O 138 (InGa2)", "note": "Its form leaves a lasting rearrangement of the film.", "LAK": 1.33}, {"member": "cell 5, site 80, O 137 (In3)", "r²SCAN": 0.94, "LAK": 1.06, "HSE06": 0.95}, {"member": "cell 5, site 87, O 178 (Ga2)", "r²SCAN": 1.45, "LAK": 1.55, "HSE06": 1.48}, {"r²SCAN": 0.61, "LAK": 0.72, "HSE06": 0.59}, {"note": "Its form leaves a lasting rearrangement of the film.", "r²SCAN": 0.66, "LAK": 0.76, "HSE06": 0.66}, {"member": "cell 6, site 160, O 110 (In2Ga)", "r²SCAN": 1.67, "LAK": 1.79, "HSE06": 1.69}, {"member": "cell 6, site 169, O 83 (InGa2)", "r²SCAN": 1.65, "LAK": 1.77, "HSE06": 1.66}, {"member": "cell 6, site 92, O 166 (Ga3)", "note": "Its form leaves a lasting rearrangement of the film.", "r²SCAN": 1.05, "LAK": 1.14, "HSE06": 1.05}, {"member": "cell 7, site 105, O 84 (Ga2)", "r²SCAN": 2.4, "LAK": 2.51, "HSE06": 2.44}, {"member": "cell 7, site 124, O 172 (Ga2)", "note": "Its form leaves a lasting rearrangement of the film.", "r²SCAN": 1.57, "LAK": 1.67, "HSE06": 1.58}, {"r²SCAN": 1.26, "LAK": 1.38, "HSE06": 1.26}, {"member": "cell 7, site 89, O 95 (InGa)", "note": "Its form lies over another that a wider search found at its site.", "r²SCAN": 1.63, "LAK": 1.79, "HSE06": 1.66}, {"r²SCAN": 1.23, "LAK": 1.32, "HSE06": 1.23}, {"r²SCAN": 1.79, "LAK": 1.93, "HSE06": 1.81}, {"member": "cell 8, site 72, O 132 (InGa2)", "r²SCAN": 1.63, "LAK": 1.74}, {"member": "cell 8, site 95, O 95 (InGa)", "note": "Its form relaxes to another structure in HSE06.", "LAK": 1.56}]}, {"quantity": "the In 3d shift of the nearest metal to an H on metal at charge −1, with the hole, in eV", "methods_and_checks": ["Plane-wave PAW DFT in VASP 6.6.1, with the potentials In_d, Ga_d_GW, Zn, O and H, at 450 eV, in a periodic amorphous cell of about 72 metal atoms, made self-consistent at the one k-point (¼, ¼, ¼). Each run begins with a rough one in PBEsol, which in a charged cell gives a BRMIX warning, as it starts from neutral atoms. Every run is a single point at a structure that r²SCAN relaxed in our DFT code, in a cell that a learned potential had quenched. A defect's structure is a minimum from a search about one site. It needn't be the lowest there, nor its charge the stable one. The cell has one defect for about 100 O, and a uniform background cancels any charge. Its O are matched to the perfect film's by the least movement, which also names any vacant site, and a distance from the defect is from the nearest of that site and its H. r²SCAN and LAK are meta-GGAs, and HSE06 is a screened hybrid. A shift is a core electron's binding energy, as XPS sees it, less its element's mean in the perfect cell. An initial-state shift has no hole, and is that of the depth of r²SCAN's 1s level, for the metals too. A shift with the hole comes from the cost in total energy of taking an electron from one atom's O 1s, In 3d, Ga 2p or Zn 2p shell and out of the cell, while the valence electrons relax, without spin, and the atoms and the other core electrons are held. That cost less the 1s level's depth is set against its mean over eight O, or two atoms of that metal, drawn at random from the perfect cell, and the difference is added to the initial-state shift. A defect's cell is aligned with the perfect one on the levels of the half of the atoms that lie furthest from the defect. The atoms described are any hydroxyl's O, the nearest metal to any H on metal and, where electrons are trapped, the nearby metal or pair of metals whose spheres gain most s electrons in r²SCAN. Beside an H, those must also match the metals that hold the electrons in our DFT code. If that leaves no O or no metal, the most changed one is added, which is that within 4 Å whose 1s level the defect moves most, up or down. In, Ga and Zn count as bonded to O within 2.65, 2.35 and 2.5 Å, and to H within 2.45, 2.2 and 2.25, and H to O within 1.3. An initial-state shift can have the wrong sign beside a defect: in our first 450 or so defects, r²SCAN's hole added 0.4 to 1.0 eV at a hydroxyl, and took 0.3 to 1.0 eV from a metal with trapped electrons, 0.2 ± 0.1 from a hydride's metal and 0.1 ± 0.2 from an O beside a vacancy. Beside a charged defect that was alone, with no free carriers, the shifts would be roughly 0.2 eV higher for each positive charge and lower for each negative one, which can be 100% of them, and that isn't added. The few drawn atoms leave the zero of the shifts with a hole unsure by about 0.04 eV, or 8% of a shift of 0.5 eV. In five defects' cells, a cutoff of 600 eV or four k-points moved r²SCAN's shifts by at most 0.01 eV, or 2% of their mean size. Between gases, such shifts were within about 5% of those of PySCF with all electrons, though each metal had only two or three gases. No larger cell was tried, and no second code has repeated a film. Against hydroxyls' measured O 1s shifts in eight crystalline hydroxides and oxyhydroxides, r²SCAN's were 14% (0.16 eV) off on average, mostly too small, which passes our bar of 25%. LAK's and HSE06's were 12% off. In amorphous InGaZnO₄, ZnGa₂O₄ and ZnAl₂O₄, seven separations of O 1s from a metal's line, less the same in that metal's own oxide, were 92% (0.23 eV) off in r²SCAN, which misses that bar, though the sources themselves scatter by 0.1 to 0.3 eV. The shifts of metal–metal bonds in GaSe and InSe had the right sign and were 33% too small, but are too few for a test. No shift at a vacancy or a hydride was checked."], "members": [{"member": "cell 1, site 140, In 5 (5 O and 1 H)", "note": "Its form is of a sort that usually isn't the lowest at this charge.", "r²SCAN": 0.29, "LAK": 0.31, "HSE06": 0.29}, {"note": "Its form is of a sort that usually isn't the lowest at this charge.", "r²SCAN": -0.69, "LAK": -0.75, "HSE06": -0.74}, {"member": "cell 2, site 159, In 20 (5 O and 1 H)", "note": "Its form leaves a lasting rearrangement of the film. Its form is of a sort that usually isn't the lowest at this charge.", "r²SCAN": 0.0, "LAK": -0.01, "HSE06": -0.02}, {"note": "Its form is of a sort that usually isn't the lowest at this charge.", "LAK": -0.4}, {"member": "cell 3, site 121, In 18 (5 O and 1 H)", "note": "Its form is of a sort that usually isn't the lowest at this charge."}, {"member": "cell 4, site 116, In 22 (4 O and 1 H)", "note": "Its form leaves a lasting rearrangement of the film. Its form is of a sort that usually isn't the lowest at this charge.", "r²SCAN": 0.08, "LAK": 0.09, "HSE06": 0.09}, {"member": "cell 4, site 93, In 6 (4 O and 1 H)", "note": "Its form leaves a lasting rearrangement of the film. Its form is of a sort that usually isn't the lowest at this charge.", "r²SCAN": 0.25, "HSE06": 0.26}, {"note": "Its form is of a sort that usually isn't the lowest at this charge.", "r²SCAN": -0.18, "LAK": -0.18}, {"member": "cell 6, site 160, In 23 (5 O and 1 H)", "note": "Its form is of a sort that usually isn't the lowest at this charge.", "r²SCAN": -0.34, "LAK": -0.33, "HSE06": -0.38}, {"member": "cell 7, site 124, In 14 (3 O and 1 H)", "note": "Its form is of a sort that usually isn't the lowest at this charge.", "r²SCAN": 0.16, "HSE06": 0.19}]}, {"quantity": "the In 3d shift of the most changed metal within 4 Å at charge +1, with the hole, in eV", "methods_and_checks": ["Plane-wave PAW DFT in VASP 6.6.1, with the potentials In_d, Ga_d_GW, Zn, O and H, at 450 eV, in a periodic amorphous cell of about 72 metal atoms, made self-consistent at the one k-point (¼, ¼, ¼). Each run begins with a rough one in PBEsol, which in a charged cell gives a BRMIX warning, as it starts from neutral atoms. Every run is a single point at a structure that r²SCAN relaxed in our DFT code, in a cell that a learned potential had quenched. A defect's structure is a minimum from a search about one site. It needn't be the lowest there, nor its charge the stable one. The cell has one defect for about 100 O, and a uniform background cancels any charge. Its O are matched to the perfect film's by the least movement, which also names any vacant site, and a distance from the defect is from the nearest of that site and its H. r²SCAN and LAK are meta-GGAs, and HSE06 is a screened hybrid. A shift is a core electron's binding energy, as XPS sees it, less its element's mean in the perfect cell. An initial-state shift has no hole, and is that of the depth of r²SCAN's 1s level, for the metals too. A shift with the hole comes from the cost in total energy of taking an electron from one atom's O 1s, In 3d, Ga 2p or Zn 2p shell and out of the cell, while the valence electrons relax, without spin, and the atoms and the other core electrons are held. That cost less the 1s level's depth is set against its mean over eight O, or two atoms of that metal, drawn at random from the perfect cell, and the difference is added to the initial-state shift. A defect's cell is aligned with the perfect one on the levels of the half of the atoms that lie furthest from the defect. The atoms described are any hydroxyl's O, the nearest metal to any H on metal and, where electrons are trapped, the nearby metal or pair of metals whose spheres gain most s electrons in r²SCAN. Beside an H, those must also match the metals that hold the electrons in our DFT code. If that leaves no O or no metal, the most changed one is added, which is that within 4 Å whose 1s level the defect moves most, up or down. In, Ga and Zn count as bonded to O within 2.65, 2.35 and 2.5 Å, and to H within 2.45, 2.2 and 2.25, and H to O within 1.3. An initial-state shift can have the wrong sign beside a defect: in our first 450 or so defects, r²SCAN's hole added 0.4 to 1.0 eV at a hydroxyl, and took 0.3 to 1.0 eV from a metal with trapped electrons, 0.2 ± 0.1 from a hydride's metal and 0.1 ± 0.2 from an O beside a vacancy. Beside a charged defect that was alone, with no free carriers, the shifts would be roughly 0.2 eV higher for each positive charge and lower for each negative one, which can be 100% of them, and that isn't added. The few drawn atoms leave the zero of the shifts with a hole unsure by about 0.04 eV, or 8% of a shift of 0.5 eV. In five defects' cells, a cutoff of 600 eV or four k-points moved r²SCAN's shifts by at most 0.01 eV, or 2% of their mean size. Between gases, such shifts were within about 5% of those of PySCF with all electrons, though each metal had only two or three gases. No larger cell was tried, and no second code has repeated a film. Against hydroxyls' measured O 1s shifts in eight crystalline hydroxides and oxyhydroxides, r²SCAN's were 14% (0.16 eV) off on average, mostly too small, which passes our bar of 25%. LAK's and HSE06's were 12% off. In amorphous InGaZnO₄, ZnGa₂O₄ and ZnAl₂O₄, seven separations of O 1s from a metal's line, less the same in that metal's own oxide, were 92% (0.23 eV) off in r²SCAN, which misses that bar, though the sources themselves scatter by 0.1 to 0.3 eV. The shifts of metal–metal bonds in GaSe and InSe had the right sign and were 33% too small, but are too few for a test. No shift at a vacancy or a hydride was checked."], "members": [{"member": "cell 1, site 165, In 20 (6 O)", "LAK": -0.16}, {"member": "cell 3, site 121, In 2 (6 O)", "note": "Its form lies over another that a wider search found at its site.", "r²SCAN": 0.55, "HSE06": 0.58}, {"r²SCAN": 0.42, "LAK": 0.45, "HSE06": 0.42}, {"member": "cell 3, site 99, In 3 (6 O)", "r²SCAN": 0.01, "LAK": 0.0, "HSE06": 0.01}, {"member": "cell 4, site 100, In 16 (6 O)", "note": "Its form leaves a lasting rearrangement of the film.", "r²SCAN": -0.18, "LAK": -0.18, "HSE06": -0.2}, {"note": "Its form leaves a lasting rearrangement of the film. Its form lies over another that a wider search found at its site."}, {"member": "cell 4, site 93, In 4 (5 O)", "note": "Its form leaves a lasting rearrangement of the film.", "r²SCAN": 0.29, "LAK": 0.26, "HSE06": 0.32}, {"member": "cell 5, site 73, In 1 (5 O)", "note": "Its form leaves a lasting rearrangement of the film.", "r²SCAN": 0.26, "LAK": 0.28}, {"member": "cell 5, site 80, In 23 (6 O)", "LAK": 0.26}, {"note": "Its form leaves a lasting rearrangement of the film."}, {"member": "cell 8, site 95, In 16 (5 O)", "note": "Its form relaxes to another structure in HSE06.", "r²SCAN": 0.16}]}]}